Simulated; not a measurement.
{"material": "Zr in Pt at 850 K", "family": "solutes at the grain boundaries of a chip's metals", "design": {"metal": "Pt", "solute": "Zr", "kelvin": 850}, "subject": "A solute's segregation to high-angle grain boundaries of a metal", "method": "The DFT code: r²SCAN with PAW at 420 eV and Gaussian smearing of 0.2 eV, extrapolated to none, with spin where the host is Ni, and a starting spin on solutes that may keep one. One solute lies in a cube of 108 atoms, or at one of three high-angle boundaries in a periodic bicrystal of 88 to 100. The learned potential PET-OMat (or PET-MAD, for O and F in Ni) picks up to four sites at each, and DFT relaxes them. The boundaries' widths, the harmonic vibrations and the thermal expansion come from such a potential. Here that is PET-OMat (size S, version 1.0.0, trained on PBE), run in its library, metatrain 2026.4.1. It was trained with each atom's neighbour cutoff picked from a grid of trial radii, and it found the boundaries and sites that way. For the vibrations and the expansion, metatrain's solver found that cutoff with no grid. The vibrations are those of separate copies of the cells, which aren't printed. Those were scaled to the potential's own lattice constant, shaken, and relaxed with the solver to 0.0007 eV/Å. Their force constants are from steps of ±0.02 Å, and any mode below 1.5 meV is taken as 1.5. White and Coghlan's isotherm combines the sites. Each energy is corrected, from DFT's stress, for the strain that the cell would release if the grain could swell or the boundary widen. The boundary's stiffness is the potential's.", "check_against_measurements": {"summary": "Fourteen pairs, eleven in Cu or Ni and one each in Al, Pt and Nb, were compared with tracer diffusion, Auger spectra, microanalysis and boundary energies (among them Divinski and co-workers' on Ag, Bi, Ge and Ni in Cu), whose methods can differ by 0.3 eV, and by 0.9 for Fe in Cu. The change between two solutes, which was tested only in Cu and Ni, was 0.28 eV off, against 0.46 for predicting no change (in Cu alone, 0.27 against 0.34), with 17 of 18 large changes in the right direction, and our values were on average 0.2 eV too strong, and up to 0.5, or 0.7 for Co in Nb, a metal that isn't offered because one of our boundaries in it is unsound. The measured values were about 0.6 of ours, so the error grows with the strength, and none stronger than −1.1 eV was checked outside Fe. In Fe, which isn't offered, ten pairs did worse than predicting no change (0.55 against 0.35). Six more pairs, whose measurements are probably only bounds, came out 0.2 to 0.7 eV stronger than those, and nothing checks a solute in Ag, the deepest site or the added volume. The clean boundaries' energies, which the reports print, failed a check against hot metals (0.92 J/m² in Cu, against 0.63).", "properties": {"free energy of segregation to the boundaries": {"bar": "missed, with an error in a change of 0.28 eV on the fourteen pairs that we picked after seeing the measurements and before calculating, which is just at the bar and beats the 0.46 of predicting no change, and of 0.47 eV, with 12 of 18 large changes in the right direction, under the rules as first written, where predicting no change gives 0.39", "least_change_taken_as_resolved": "0.55 eV"}}, "failed": {"a clean boundary's energy": "an error in a change of 0.60 in the logarithm, against a bar of 0.30 and 0.50 for predicting no change"}}, "limits": "Three ordered boundaries stand for a polycrystal's. The sites fill independently, so solutes neither attract nor repel one another, beyond their own images 7 to 10 Å away. Whether the solute would dissolve or precipitate isn't tested. A site is set aside if the boundary rebuilds around it and stays so without the solute. In the small cell one grain can slide about 1 Å towards a solute. Such sites are kept, and their number is rough. A solute with no preference comes out near −0.05 eV, since the sites that are counted can make several monolayers. A solute with spin starts from one state in each cell, and no lower one is sought. In test cells of non-magnetic metals, of which only Cu's had a grain boundary, other starts lowered none by more than 0.13 eV, except Co in Au (0.7 eV). The vibrations are harmonic, and this record doesn't check them against DFT or molecular dynamics. With the thermal expansion, they weaken the free energy of segregation at 850 K by 0.029 eV, which is 13% of the value given. That term is a small difference between large sums over the potential's modes, so it could be out by 0.05 eV (22% of the value) or more. Harmonic vibrations can also make the binding far too weak where a solute sits in a flat well in the grain. Scans of Zr's own motion, in the same potential, show no such well, but they don't measure the rest of the error. The comparison with measurements used PET-OMat with its grid, so these vibrations are untested against measurements.", "values": [{"property": "volume that one dissolved atom adds", "value": 4.293, "unit": "Å³"}, {"property": "free energy of segregation to the boundaries", "value": -0.23, "unit": "eV"}, {"property": "segregation energy at the deepest site that was calculated", "value": -0.367, "unit": "eV"}], "free_energy_of_segregation_eV_by_kelvin": {"400": -0.25, "500": -0.242, "600": -0.237, "700": -0.233, "800": -0.231, "900": -0.229}, "report": "Pt is fcc here, with a = 3.940 Å and a bulk modulus of 272 GPa.\nIn the grain, Zr (in place of one Pt, 12 neighbours at 2.78 Å and the next at 3.95) changes the volume by +4.29 Å³, or +28% of one Pt atom's. The learned potential PET-OMat relaxed that cell, and r²SCAN relaxed it further.\nThe energy to move one Zr from the grain to each site, without vibrations, so that a negative one attracts it. The learned potential PET-OMat picked and first relaxed these sites, and r²SCAN in the DFT code relaxed them further wherever its forces asked for that. A site's number names a place in that clean boundary, and is the same for every solute in this metal. Its count can take in other sites that are nearly alike.\n  Σ5(210) tilt, clean 0.95 J/m² at 0 K:\n    -0.34 eV, counted as 5.8 sites/nm² (in place of one Pt, 0.0 Å from site 3, 12 neighbours at 2.83–2.96 Å and the next at 3.90)\n    -0.28 eV, counted as 5.8 sites/nm² (in place of one Pt, 0.3 Å from site 4, 11 neighbours at 2.74–3.06 Å and the next at 3.34)\n    -0.26 eV, counted as 5.8 sites/nm² (in place of one Pt, 0.1 Å from site 5, 11 neighbours at 2.74–2.95 Å and the next at 3.48)\n  Σ9(221) tilt, clean 0.64 J/m² at 0 K:\n    -0.37 eV, counted as 4.3 sites/nm² (in place of one Pt, 0.1 Å from site 8, with like sites only 2.78 Å apart, 12 neighbours at 2.72–2.84 Å and the next at 3.85)\n    -0.15 eV, counted as 8.6 sites/nm² (in place of one Pt, 0.3 Å from site 3, with like sites only 2.79 Å apart, 11 neighbours at 2.65–3.03 Å and the next at 3.63)\n    -0.11 eV, counted as 4.3 sites/nm² (in place of one Pt, 0.0 Å from site 5, with like sites only 2.76 Å apart, 12 neighbours at 2.76–2.88 Å and the next at 3.80)\n  Σ5(100) twist, clean 0.62 J/m² at 0 K:\n    -0.16 eV, counted as 20.6 sites/nm² (in place of one Pt, 0.1 Å from site 3, with like sites only 2.73 Å apart, 12 neighbours at 2.72–2.91 Å and the next at 3.87)\n    -0.06 eV, counted as 2.6 sites/nm² (in place of one Pt, 0.0 Å from site 4, 12 neighbours at 2.76–2.77 Å and the next at 3.94)\n    -0.01 eV, counted as 5.2 sites/nm² (in place of one Pt, 0.1 Å from site 2, 12 neighbours at 2.85–2.89 Å and the next at 3.87)\nTo the three boundaries together, at 850 K and a quarter of a monolayer, the free energy of segregation is -0.23 eV. It would be -0.26 without the vibrations and thermal expansion, which are the learned potential's, on the structures that it relaxed.", "cells": [{"cell": "clean grain", "k_mesh": [6, 6, 6], "energy_eV": -1353972.806777636, "stress_GPa": [[-0.2623, 0.0, -0.0], [0.0, -0.2623, 0.0], [-0.0, 0.0, -0.2623]], "total_site_moment_bohr_magnetons": 0.0, "start_made_by": "the ideal lattice", "start_angstrom": {"symbols": ["Pt", "Pt", "Pt", "Pt", "Pt", "Pt", "Pt", "Pt", "Pt", "Pt", "Pt", "Pt", "Pt", "Pt", "Pt", "Pt", "Pt", "Pt", "Pt", "Pt", "Pt", "Pt", "Pt", "Pt", "Pt", "Pt", "Pt", "Pt", "Pt", "Pt", "Pt", "Pt", "Pt", "Pt", "Pt", "Pt", "Pt", "Pt", "Pt", "Pt", "Pt", "Pt", "Pt", "Pt", "Pt", "Pt", "Pt", "Pt", "Pt", "Pt", "Pt", "Pt", "Pt", "Pt", "Pt", "Pt", "Pt", "Pt", "Pt", "Pt", "Pt", "Pt", "Pt", "Pt", "Pt", "Pt", "Pt", "Pt", "Pt", "Pt", "Pt", "Pt", "Pt", "Pt", "Pt", "Pt", "Pt", "Pt", "Pt", "Pt", "Pt", "Pt", "Pt", "Pt", "Pt", "Pt", "Pt", "Pt", "Pt", "Pt", "Pt", "Pt", "Pt", "Pt", "Pt", "Pt", "Pt", "Pt", "Pt", "Pt", "Pt", "Pt", "Pt", "Pt", "Pt", "Pt", "Pt", "Pt"], "cell": [[11.8194, 0.0, 0.0], [0.0, 11.8194, 0.0], [0.0, 0.0, 11.8194]], "positions": [[0.0, 0.0, 0.0], [0.0, 1.9699, 1.9699], [1.9699, 0.0, 1.9699], [1.9699, 1.9699, 0.0], [0.0, 0.0, 3.9398], [0.0, 1.9699, 5.9097], [1.9699, 0.0, 5.9097], [1.9699, 1.9699, 3.9398], [0.0, 0.0, 7.8796], [0.0, 1.9699, 9.8495], [1.9699, 0.0, 9.8495], [1.9699, 1.9699, 7.8796], [0.0, 3.9398, 0.0], [0.0, 5.9097, 1.9699], [1.9699, 3.9398, 1.9699], [1.9699, 5.9097, 0.0], [0.0, 3.9398, 3.9398], [0.0, 5.9097, 5.9097], [1.9699, 3.9398, 5.9097], [1.9699, 5.9097, 3.9398], [0.0, 3.9398, 7.8796], [0.0, 5.9097, 9.8495], [1.9699, 3.9398, 9.8495], [1.9699, 5.9097, 7.8796], [0.0, 7.8796, 0.0], [0.0, 9.8495, 1.9699], [1.9699, 7.8796, 1.9699], [1.9699, 9.8495, 0.0], [0.0, 7.8796, 3.9398], [0.0, 9.8495, 5.9097], [1.9699, 7.8796, 5.9097], [1.9699, 9.8495, 3.9398], [0.0, 7.8796, 7.8796], [0.0, 9.8495, 9.8495], [1.9699, 7.8796, 9.8495], [1.9699, 9.8495, 7.8796], [3.9398, 0.0, 0.0], [3.9398, 1.9699, 1.9699], [5.9097, 0.0, 1.9699], [5.9097, 1.9699, 0.0], [3.9398, 0.0, 3.9398], [3.9398, 1.9699, 5.9097], [5.9097, 0.0, 5.9097], [5.9097, 1.9699, 3.9398], [3.9398, 0.0, 7.8796], [3.9398, 1.9699, 9.8495], [5.9097, 0.0, 9.8495], [5.9097, 1.9699, 7.8796], [3.9398, 3.9398, 0.0], [3.9398, 5.9097, 1.9699], [5.9097, 3.9398, 1.9699], [5.9097, 5.9097, 0.0], [3.9398, 3.9398, 3.9398], [3.9398, 5.9097, 5.9097], [5.9097, 3.9398, 5.9097], [5.9097, 5.9097, 3.9398], [3.9398, 3.9398, 7.8796], [3.9398, 5.9097, 9.8495], [5.9097, 3.9398, 9.8495], [5.9097, 5.9097, 7.8796], [3.9398, 7.8796, 0.0], [3.9398, 9.8495, 1.9699], [5.9097, 7.8796, 1.9699], [5.9097, 9.8495, 0.0], [3.9398, 7.8796, 3.9398], [3.9398, 9.8495, 5.9097], [5.9097, 7.8796, 5.9097], [5.9097, 9.8495, 3.9398], [3.9398, 7.8796, 7.8796], [3.9398, 9.8495, 9.8495], [5.9097, 7.8796, 9.8495], [5.9097, 9.8495, 7.8796], [7.8796, 0.0, 0.0], [7.8796, 1.9699, 1.9699], [9.8495, 0.0, 1.9699], [9.8495, 1.9699, 0.0], [7.8796, 0.0, 3.9398], [7.8796, 1.9699, 5.9097], [9.8495, 0.0, 5.9097], [9.8495, 1.9699, 3.9398], [7.8796, 0.0, 7.8796], [7.8796, 1.9699, 9.8495], [9.8495, 0.0, 9.8495], [9.8495, 1.9699, 7.8796], [7.8796, 3.9398, 0.0], [7.8796, 5.9097, 1.9699], [9.8495, 3.9398, 1.9699], [9.8495, 5.9097, 0.0], [7.8796, 3.9398, 3.9398], [7.8796, 5.9097, 5.9097], [9.8495, 3.9398, 5.9097], [9.8495, 5.9097, 3.9398], [7.8796, 3.9398, 7.8796], [7.8796, 5.9097, 9.8495], [9.8495, 3.9398, 9.8495], [9.8495, 5.9097, 7.8796], [7.8796, 7.8796, 0.0], [7.8796, 9.8495, 1.9699], [9.8495, 7.8796, 1.9699], [9.8495, 9.8495, 0.0], [7.8796, 7.8796, 3.9398], [7.8796, 9.8495, 5.9097], [9.8495, 7.8796, 5.9097], [9.8495, 9.8495, 3.9398], [7.8796, 7.8796, 7.8796], [7.8796, 9.8495, 9.8495], [9.8495, 7.8796, 9.8495], [9.8495, 9.8495, 7.8796]]}, "relaxed_by_dft_angstrom": {"symbols": ["Pt", "Pt", "Pt", "Pt", "Pt", "Pt", "Pt", "Pt", "Pt", "Pt", "Pt", "Pt", "Pt", "Pt", "Pt", "Pt", "Pt", "Pt", "Pt", "Pt", "Pt", "Pt", "Pt", "Pt", "Pt", "Pt", "Pt", "Pt", "Pt", "Pt", "Pt", "Pt", "Pt", "Pt", "Pt", "Pt", "Pt", "Pt", "Pt", "Pt", "Pt", "Pt", "Pt", "Pt", "Pt", "Pt", "Pt", "Pt", "Pt", "Pt", "Pt", "Pt", "Pt", "Pt", "Pt", "Pt", "Pt", "Pt", "Pt", "Pt", "Pt", "Pt", "Pt", "Pt", "Pt", "Pt", "Pt", "Pt", "Pt", "Pt", "Pt", "Pt", "Pt", "Pt", "Pt", "Pt", "Pt", "Pt", "Pt", "Pt", "Pt", "Pt", "Pt", "Pt", "Pt", "Pt", "Pt", "Pt", "Pt", "Pt", "Pt", "Pt", "Pt", "Pt", "Pt", "Pt", "Pt", "Pt", "Pt", "Pt", "Pt", "Pt", "Pt", "Pt", "Pt", "Pt", "Pt", "Pt"], "cell": [[11.8194, 0.0, 0.0], [0.0, 11.8194, 0.0], [0.0, 0.0, 11.8194]], "positions": [[-0.0, -0.0, -0.0], [-0.0, 1.9699, 1.9699], [1.9699, -0.0, 1.9699], [1.9699, 1.9699, -0.0], [-0.0, -0.0, 3.9398], [-0.0, 1.9699, 5.9097], [1.9699, -0.0, 5.9097], [1.9699, 1.9699, 3.9398], [-0.0, -0.0, 7.8796], [-0.0, 1.9699, 9.8495], [1.9699, -0.0, 9.8495], [1.9699, 1.9699, 7.8796], [-0.0, 3.9398, -0.0], [-0.0, 5.9097, 1.9699], [1.9699, 3.9398, 1.9699], [1.9699, 5.9097, -0.0], [-0.0, 3.9398, 3.9398], [-0.0, 5.9097, 5.9097], [1.9699, 3.9398, 5.9097], [1.9699, 5.9097, 3.9398], [-0.0, 3.9398, 7.8796], [-0.0, 5.9097, 9.8495], [1.9699, 3.9398, 9.8495], [1.9699, 5.9097, 7.8796], [-0.0, 7.8796, -0.0], [-0.0, 9.8495, 1.9699], [1.9699, 7.8796, 1.9699], [1.9699, 9.8495, -0.0], [-0.0, 7.8796, 3.9398], [-0.0, 9.8495, 5.9097], [1.9699, 7.8796, 5.9097], [1.9699, 9.8495, 3.9398], [-0.0, 7.8796, 7.8796], [-0.0, 9.8495, 9.8495], [1.9699, 7.8796, 9.8495], [1.9699, 9.8495, 7.8796], [3.9398, -0.0, -0.0], [3.9398, 1.9699, 1.9699], [5.9097, -0.0, 1.9699], [5.9097, 1.9699, -0.0], [3.9398, -0.0, 3.9398], [3.9398, 1.9699, 5.9097], [5.9097, -0.0, 5.9097], [5.9097, 1.9699, 3.9398], [3.9398, -0.0, 7.8796], [3.9398, 1.9699, 9.8495], [5.9097, -0.0, 9.8495], [5.9097, 1.9699, 7.8796], [3.9398, 3.9398, -0.0], [3.9398, 5.9097, 1.9699], [5.9097, 3.9398, 1.9699], [5.9097, 5.9097, -0.0], [3.9398, 3.9398, 3.9398], [3.9398, 5.9097, 5.9097], [5.9097, 3.9398, 5.9097], [5.9097, 5.9097, 3.9398], [3.9398, 3.9398, 7.8796], [3.9398, 5.9097, 9.8495], [5.9097, 3.9398, 9.8495], [5.9097, 5.9097, 7.8796], [3.9398, 7.8796, -0.0], [3.9398, 9.8495, 1.9699], [5.9097, 7.8796, 1.9699], [5.9097, 9.8495, -0.0], [3.9398, 7.8796, 3.9398], [3.9398, 9.8495, 5.9097], [5.9097, 7.8796, 5.9097], [5.9097, 9.8495, 3.9398], [3.9398, 7.8796, 7.8796], [3.9398, 9.8495, 9.8495], [5.9097, 7.8796, 9.8495], [5.9097, 9.8495, 7.8796], [7.8796, -0.0, -0.0], [7.8796, 1.9699, 1.9699], [9.8495, -0.0, 1.9699], [9.8495, 1.9699, -0.0], [7.8796, -0.0, 3.9398], [7.8796, 1.9699, 5.9097], [9.8495, -0.0, 5.9097], [9.8495, 1.9699, 3.9398], [7.8796, -0.0, 7.8796], [7.8796, 1.9699, 9.8495], [9.8495, -0.0, 9.8495], [9.8495, 1.9699, 7.8796], [7.8796, 3.9398, -0.0], [7.8796, 5.9097, 1.9699], [9.8495, 3.9398, 1.9699], [9.8495, 5.9097, -0.0], [7.8796, 3.9398, 3.9398], [7.8796, 5.9097, 5.9097], [9.8495, 3.9398, 5.9097], [9.8495, 5.9097, 3.9398], [7.8796, 3.9398, 7.8796], [7.8796, 5.9097, 9.8495], [9.8495, 3.9398, 9.8495], [9.8495, 5.9097, 7.8796], [7.8796, 7.8796, -0.0], [7.8796, 9.8495, 1.9699], [9.8495, 7.8796, 1.9699], [9.8495, 9.8495, -0.0], [7.8796, 7.8796, 3.9398], [7.8796, 9.8495, 5.9097], [9.8495, 7.8796, 5.9097], [9.8495, 9.8495, 3.9398], [7.8796, 7.8796, 7.8796], [7.8796, 9.8495, 9.8495], [9.8495, 7.8796, 9.8495], [9.8495, 9.8495, 7.8796]]}}, {"cell": "grain with one Zr", "site": "in place of one Pt, 12 neighbours at 2.78 Å and the next at 3.95", "energy_from_the_grain_eV": 0.0, "k_mesh": [6, 6, 6], "energy_eV": -1345635.5211855723, "stress_GPa": [[-0.9684, -0.0, -0.0], [-0.0, -0.9684, -0.0], [-0.0, -0.0, -0.9684]], "total_site_moment_bohr_magnetons": 0.0, "start_made_by": "relaxation in the learned potential PET-OMat", "start_angstrom": {"symbols": ["Zr", "Pt", "Pt", "Pt", "Pt", "Pt", "Pt", "Pt", "Pt", "Pt", "Pt", "Pt", "Pt", "Pt", "Pt", "Pt", "Pt", "Pt", "Pt", "Pt", "Pt", "Pt", "Pt", "Pt", "Pt", "Pt", "Pt", "Pt", "Pt", "Pt", "Pt", "Pt", "Pt", "Pt", "Pt", "Pt", "Pt", "Pt", "Pt", "Pt", "Pt", "Pt", "Pt", "Pt", "Pt", "Pt", "Pt", "Pt", "Pt", "Pt", "Pt", "Pt", "Pt", "Pt", "Pt", "Pt", "Pt", "Pt", "Pt", "Pt", "Pt", "Pt", "Pt", "Pt", "Pt", "Pt", "Pt", "Pt", "Pt", "Pt", "Pt", "Pt", "Pt", "Pt", "Pt", "Pt", "Pt", "Pt", "Pt", "Pt", "Pt", "Pt", "Pt", "Pt", "Pt", "Pt", "Pt", "Pt", "Pt", "Pt", "Pt", "Pt", "Pt", "Pt", "Pt", "Pt", "Pt", "Pt", "Pt", "Pt", "Pt", "Pt", "Pt", "Pt", "Pt", "Pt", "Pt", "Pt"], "cell": [[11.8194, 0.0, 0.0], [0.0, 11.8194, 0.0], [0.0, 0.0, 11.8194]], "positions": [[0.001142, 0.002503, 0.005775], [0.001142, 1.968977, 1.972249], [1.967616, 0.002503, 1.972249], [1.967616, 1.968977, 0.005775], [0.001142, 0.002503, 3.948847], [0.001142, 1.977127, 5.915475], [1.975766, 0.002503, 5.915475], [1.967175, 1.968537, 3.941151], [0.001142, 0.002503, 7.882103], [0.001142, 1.968977, 9.858701], [1.967616, 0.002503, 9.858701], [1.967175, 1.968537, 7.8898], [0.001142, 3.945575, 0.005775], [0.001142, 5.912203, 1.980399], [1.967175, 3.937879, 1.971809], [1.975766, 5.912203, 0.005775], [0.001142, 3.962875, 3.966147], [0.001142, 5.912203, 5.915475], [1.976082, 3.940595, 5.915475], [1.976082, 5.912203, 3.943867], [0.001142, 3.962875, 7.864803], [0.001142, 5.912203, 9.850551], [1.967175, 3.937879, 9.859141], [1.976082, 5.912203, 7.887083], [0.001142, 7.878831, 0.005775], [0.001142, 9.855429, 1.972249], [1.967175, 7.886528, 1.971809], [1.967616, 9.855429, 0.005775], [0.001142, 7.861532, 3.966147], [0.001142, 9.847279, 5.915475], [1.976082, 7.883811, 5.915475], [1.967175, 9.85587, 3.941151], [0.001142, 7.861532, 7.864803], [0.001142, 9.855429, 9.858701], [1.967175, 7.886528, 9.859141], [1.967175, 9.85587, 7.8898], [3.944214, 0.002503, 0.005775], [3.936517, 1.968537, 1.971809], [5.910842, 0.002503, 1.980399], [5.910842, 1.977127, 0.005775], [3.961513, 0.002503, 3.966147], [3.939234, 1.977444, 5.915475], [5.910842, 0.002503, 5.915475], [5.910842, 1.977444, 3.943867], [3.961513, 0.002503, 7.864803], [3.936517, 1.968537, 9.859141], [5.910842, 0.002503, 9.850551], [5.910842, 1.977444, 7.887083], [3.961513, 3.962875, 0.005775], [3.939234, 5.912203, 1.980715], [5.910842, 3.940595, 1.980715], [5.910842, 5.912203, 0.005775], [3.937256, 3.938617, 3.941889], [3.942073, 5.912203, 5.915475], [5.910842, 3.943434, 5.915475], [5.910842, 5.912203, 3.946706], [3.937256, 3.938617, 7.889061], [3.939234, 5.912203, 9.850235], [5.910842, 3.940595, 9.850235], [5.910842, 5.912203, 7.884244], [3.961513, 7.861532, 0.005775], [3.936517, 9.85587, 1.971809], [5.910842, 7.883811, 1.980715], [5.910842, 9.847279, 0.005775], [3.937256, 7.885789, 3.941889], [3.939234, 9.846963, 5.915475], [5.910842, 7.880972, 5.915475], [5.910842, 9.846963, 3.943867], [3.937256, 7.885789, 7.889061], [3.936517, 9.85587, 9.859141], [5.910842, 7.883811, 9.850235], [5.910842, 9.846963, 7.887083], [7.877469, 0.002503, 0.005775], [7.885166, 1.968537, 1.971809], [9.854068, 0.002503, 1.972249], [9.854068, 1.968977, 0.005775], [7.86017, 0.002503, 3.966147], [7.882449, 1.977444, 5.915475], [9.845917, 0.002503, 5.915475], [9.854508, 1.968537, 3.941151], [7.86017, 0.002503, 7.864803], [7.885166, 1.968537, 9.859141], [9.854068, 0.002503, 9.858701], [9.854508, 1.968537, 7.8898], [7.86017, 3.962875, 0.005775], [7.882449, 5.912203, 1.980715], [9.854508, 3.937879, 1.971809], [9.845917, 5.912203, 0.005775], [7.884428, 3.938617, 3.941889], [7.87961, 5.912203, 5.915475], [9.845601, 3.940595, 5.915475], [9.845601, 5.912203, 3.943867], [7.884428, 3.938617, 7.889061], [7.882449, 5.912203, 9.850235], [9.854508, 3.937879, 9.859141], [9.845601, 5.912203, 7.887083], [7.86017, 7.861532, 0.005775], [7.885166, 9.85587, 1.971809], [9.854508, 7.886528, 1.971809], [9.854068, 9.855429, 0.005775], [7.884428, 7.885789, 3.941889], [7.882449, 9.846963, 5.915475], [9.845601, 7.883811, 5.915475], [9.854508, 9.85587, 3.941151], [7.884428, 7.885789, 7.889061], [7.885166, 9.85587, 9.859141], [9.854508, 7.886528, 9.859141], [9.854508, 9.85587, 7.8898]]}, "relaxed_by_dft_angstrom": {"symbols": ["Zr", "Pt", "Pt", "Pt", "Pt", "Pt", "Pt", "Pt", "Pt", "Pt", "Pt", "Pt", "Pt", "Pt", "Pt", "Pt", "Pt", "Pt", "Pt", "Pt", "Pt", "Pt", "Pt", "Pt", "Pt", "Pt", "Pt", "Pt", "Pt", "Pt", "Pt", "Pt", "Pt", "Pt", "Pt", "Pt", "Pt", "Pt", "Pt", "Pt", "Pt", "Pt", "Pt", "Pt", "Pt", "Pt", "Pt", "Pt", "Pt", "Pt", "Pt", "Pt", "Pt", "Pt", "Pt", "Pt", "Pt", "Pt", "Pt", "Pt", "Pt", "Pt", "Pt", "Pt", "Pt", "Pt", "Pt", "Pt", "Pt", "Pt", "Pt", "Pt", "Pt", "Pt", "Pt", "Pt", "Pt", "Pt", "Pt", "Pt", "Pt", "Pt", "Pt", "Pt", "Pt", "Pt", "Pt", "Pt", "Pt", "Pt", "Pt", "Pt", "Pt", "Pt", "Pt", "Pt", "Pt", "Pt", "Pt", "Pt", "Pt", "Pt", "Pt", "Pt", "Pt", "Pt", "Pt", "Pt"], "cell": [[11.8194, 0.0, 0.0], [0.0, 11.8194, 0.0], [0.0, 0.0, 11.8194]], "positions": [[0.001142, 0.002503, 0.005775], [0.001142, 1.969727, 1.972999], [1.968366, 0.002503, 1.972999], [1.968366, 1.969727, 0.005775], [0.001142, 0.002503, 3.957789], [0.001142, 1.978589, 5.915475], [1.977227, 0.002503, 5.915475], [1.967867, 1.969229, 3.942515], [0.001142, 0.002503, 7.873161], [0.001142, 1.969727, 9.857951], [1.968366, 0.002503, 9.857951], [1.967867, 1.969229, 7.888435], [0.001142, 3.954517, 0.005775], [0.001142, 5.912203, 1.98186], [1.967867, 3.939243, 1.972501], [1.977227, 5.912203, 0.005775], [0.001142, 3.961818, 3.96509], [0.001142, 5.912203, 5.915475], [1.97682, 3.941571, 5.915475], [1.97682, 5.912203, 3.944843], [0.001142, 3.961818, 7.86586], [0.001142, 5.912203, 9.84909], [1.967867, 3.939243, 9.85845], [1.97682, 5.912203, 7.886107], [0.001142, 7.869889, 0.005775], [0.001142, 9.854679, 1.972999], [1.967867, 7.885164, 1.972501], [1.968366, 9.854679, 0.005775], [0.001142, 7.862589, 3.96509], [0.001142, 9.845818, 5.915475], [1.97682, 7.882835, 5.915475], [1.967867, 9.855178, 3.942515], [0.001142, 7.862589, 7.86586], [0.001142, 9.854679, 9.857951], [1.967867, 7.885164, 9.85845], [1.967867, 9.855178, 7.888435], [3.953156, 0.002503, 0.005775], [3.937881, 1.969229, 1.972501], [5.910842, 0.002503, 1.98186], [5.910842, 1.978589, 0.005775], [3.960456, 0.002503, 3.96509], [3.94021, 1.978181, 5.915475], [5.910842, 0.002503, 5.915475], [5.910842, 1.978181, 3.944843], [3.960456, 0.002503, 7.86586], [3.937881, 1.969229, 9.85845], [5.910842, 0.002503, 9.84909], [5.910842, 1.978181, 7.886107], [3.960456, 3.961818, 0.005775], [3.94021, 5.912203, 1.981453], [5.910842, 3.941571, 1.981453], [5.910842, 5.912203, 0.005775], [3.937515, 3.938876, 3.942148], [3.942232, 5.912203, 5.915475], [5.910842, 3.943594, 5.915475], [5.910842, 5.912203, 3.946865], [3.937515, 3.938876, 7.888802], [3.94021, 5.912203, 9.849497], [5.910842, 3.941571, 9.849497], [5.910842, 5.912203, 7.884085], [3.960456, 7.862589, 0.005775], [3.937881, 9.855178, 1.972501], [5.910842, 7.882835, 1.981453], [5.910842, 9.845818, 0.005775], [3.937515, 7.88553, 3.942148], [3.94021, 9.846225, 5.915475], [5.910842, 7.880813, 5.915475], [5.910842, 9.846225, 3.944843], [3.937515, 7.88553, 7.888802], [3.937881, 9.855178, 9.85845], [5.910842, 7.882835, 9.849497], [5.910842, 9.846225, 7.886107], [7.868528, 0.002503, 0.005775], [7.883802, 1.969229, 1.972501], [9.853318, 0.002503, 1.972999], [9.853318, 1.969727, 0.005775], [7.861227, 0.002503, 3.96509], [7.881474, 1.978181, 5.915475], [9.844456, 0.002503, 5.915475], [9.853816, 1.969229, 3.942515], [7.861227, 0.002503, 7.86586], [7.883802, 1.969229, 9.85845], [9.853318, 0.002503, 9.857951], [9.853816, 1.969229, 7.888435], [7.861227, 3.961818, 0.005775], [7.881474, 5.912203, 1.981453], [9.853816, 3.939243, 1.972501], [9.844456, 5.912203, 0.005775], [7.884169, 3.938876, 3.942148], [7.879451, 5.912203, 5.915475], [9.844864, 3.941571, 5.915475], [9.844864, 5.912203, 3.944843], [7.884169, 3.938876, 7.888802], [7.881474, 5.912203, 9.849497], [9.853816, 3.939243, 9.85845], [9.844864, 5.912203, 7.886107], [7.861227, 7.862589, 0.005775], [7.883802, 9.855178, 1.972501], [9.853816, 7.885164, 1.972501], [9.853318, 9.854679, 0.005775], [7.884169, 7.88553, 3.942148], [7.881474, 9.846225, 5.915475], [9.844864, 7.882835, 5.915475], [9.853816, 9.855178, 3.942515], [7.884169, 7.88553, 7.888802], [7.883802, 9.855178, 9.85845], [9.853816, 7.885164, 9.85845], [9.853816, 9.855178, 7.888435]]}}, {"cell": "clean Σ5(210) tilt boundary", "k_mesh": [4, 4, 2], "energy_eV": -1103228.8338448205, "stress_GPa": [[5.284, 0.005, -0.0001], [0.005, 3.7323, -0.0756], [-0.0001, -0.0756, -1.5503]], "total_site_moment_bohr_magnetons": 0.0, "start_made_by": "relaxation in the learned potential PET-OMat", "start_angstrom": {"symbols": ["Pt", "Pt", "Pt", "Pt", "Pt", "Pt", "Pt", "Pt", "Pt", "Pt", "Pt", "Pt", "Pt", "Pt", "Pt", "Pt", "Pt", "Pt", "Pt", "Pt", "Pt", "Pt", "Pt", "Pt", "Pt", "Pt", "Pt", "Pt", "Pt", "Pt", "Pt", "Pt", "Pt", "Pt", "Pt", "Pt", "Pt", "Pt", "Pt", "Pt", "Pt", "Pt", "Pt", "Pt", "Pt", "Pt", "Pt", "Pt", "Pt", "Pt", "Pt", "Pt", "Pt", "Pt", "Pt", "Pt", "Pt", "Pt", "Pt", "Pt", "Pt", "Pt", "Pt", "Pt", "Pt", "Pt", "Pt", "Pt", "Pt", "Pt", "Pt", "Pt", "Pt", "Pt", "Pt", "Pt", "Pt", "Pt", "Pt", "Pt", "Pt", "Pt", "Pt", "Pt", "Pt", "Pt", "Pt", "Pt"], "cell": [[7.8796, 0.0, 0.0], [0.0, 8.809661, 0.0], [1.9699, 1.321449, 20.163874]], "positions": [[4.420425, 8.940608, 15.567156], [6.389138, 1.971275, 16.802819], [4.419363, 3.713237, 17.410833], [4.419332, 9.838997, 18.395701], [6.389177, 2.865525, 19.31274], [0.479443, 7.724606, 0.01131], [2.449308, 0.690646, 0.873755], [4.419154, 2.526835, 1.790793], [4.419123, 8.652595, 2.775661], [2.449347, 1.584896, 3.383676], [2.44816, 7.830054, 4.619339], [2.450258, 1.742711, 14.331318], [4.420389, 3.486267, 13.748027], [2.449947, 5.22453, 12.743186], [2.449637, 2.652631, 11.829232], [4.419395, 4.417099, 10.988842], [8.359043, 1.778086, 10.093247], [2.449191, 3.543902, 9.197652], [4.418948, 5.308371, 8.357262], [4.418639, 2.736472, 7.443308], [2.448196, 4.474734, 6.438467], [2.448428, 1.81346, 5.855177], [6.390325, 4.535777, 15.567156], [8.359038, 6.376106, 16.802819], [6.389263, 8.118067, 17.410833], [6.389232, 5.434167, 18.395701], [8.359077, 7.270356, 19.31274], [2.449343, 3.319776, 0.01131], [4.419208, 5.095476, 0.873755], [6.389054, 6.931665, 1.790793], [6.389023, 4.247765, 2.775661], [4.419247, 5.989726, 3.383676], [4.41806, 3.425224, 4.619339], [4.420158, 6.147541, 14.331318], [6.390289, 7.891098, 13.748027], [4.419847, 9.62936, 12.743186], [4.419537, 7.057461, 11.829232], [6.389295, 8.82193, 10.988842], [2.449343, 6.182916, 10.093247], [4.419091, 7.948732, 9.197652], [6.388848, 0.90354, 8.357262], [6.388539, 7.141302, 7.443308], [4.418096, 8.879565, 6.438467], [4.418328, 6.21829, 5.855177], [8.360225, 8.940608, 15.567156], [2.449338, 1.971275, 16.802819], [8.359163, 3.713237, 17.410833], [8.359132, 9.838997, 18.395701], [2.449377, 2.865525, 19.31274], [4.419243, 7.724606, 0.01131], [6.389108, 0.690646, 0.873755], [0.479354, 2.526835, 1.790793], [0.479323, 8.652595, 2.775661], [6.389147, 1.584896, 3.383676], [6.38796, 7.830054, 4.619339], [6.390058, 1.742711, 14.331318], [8.360189, 3.486267, 13.748027], [6.389747, 5.22453, 12.743186], [6.389437, 2.652631, 11.829232], [8.359195, 4.417099, 10.988842], [4.419243, 1.778086, 10.093247], [6.388991, 3.543902, 9.197652], [8.358748, 5.308371, 8.357262], [8.358439, 2.736472, 7.443308], [6.387996, 4.474734, 6.438467], [6.388228, 1.81346, 5.855177], [2.450525, 4.535777, 15.567156], [4.419238, 6.376106, 16.802819], [2.449463, 8.118067, 17.410833], [2.449432, 5.434167, 18.395701], [4.419277, 7.270356, 19.31274], [6.389143, 3.319776, 0.01131], [0.479408, 5.095476, 0.873755], [2.449254, 6.931665, 1.790793], [2.449223, 4.247765, 2.775661], [0.479447, 5.989726, 3.383676], [0.47826, 3.425224, 4.619339], [8.359958, 6.147541, 14.331318], [2.450489, 7.891098, 13.748027], [8.359647, 9.62936, 12.743186], [8.359337, 7.057461, 11.829232], [2.449495, 8.82193, 10.988842], [6.389143, 6.182916, 10.093247], [8.358891, 7.948732, 9.197652], [2.449048, 0.90354, 8.357262], [2.448739, 7.141302, 7.443308], [8.357896, 8.879565, 6.438467], [8.358128, 6.21829, 5.855177]]}, "relaxed_by_dft_angstrom": {"symbols": ["Pt", "Pt", "Pt", "Pt", "Pt", "Pt", "Pt", "Pt", "Pt", "Pt", "Pt", "Pt", "Pt", "Pt", "Pt", "Pt", "Pt", "Pt", "Pt", "Pt", "Pt", "Pt", "Pt", "Pt", "Pt", "Pt", "Pt", "Pt", "Pt", "Pt", "Pt", "Pt", "Pt", "Pt", "Pt", "Pt", "Pt", "Pt", "Pt", "Pt", "Pt", "Pt", "Pt", "Pt", "Pt", "Pt", "Pt", "Pt", "Pt", "Pt", "Pt", "Pt", "Pt", "Pt", "Pt", "Pt", "Pt", "Pt", "Pt", "Pt", "Pt", "Pt", "Pt", "Pt", "Pt", "Pt", "Pt", "Pt", "Pt", "Pt", "Pt", "Pt", "Pt", "Pt", "Pt", "Pt", "Pt", "Pt", "Pt", "Pt", "Pt", "Pt", "Pt", "Pt", "Pt", "Pt", "Pt", "Pt"], "cell": [[7.8796, 0.0, 0.0], [0.0, 8.809661, 0.0], [1.9699, 1.321449, 20.163874]], "positions": [[4.418885, 8.900562, 15.565268], [6.38922, 1.964491, 16.80086], [4.419169, 3.714616, 17.413106], [4.419176, 9.846449, 18.402788], [6.389084, 2.867283, 19.309547], [0.479443, 7.724607, 0.01131], [2.449401, 0.688888, 0.876948], [4.41931, 2.519383, 1.783707], [4.419316, 8.651215, 2.773388], [2.449265, 1.59168, 3.385634], [2.449701, 7.8701, 4.621226], [2.449333, 1.714236, 14.336395], [4.419274, 3.464528, 13.737968], [2.449259, 5.21137, 12.732208], [2.449268, 2.638514, 11.83629], [4.41917, 4.408812, 10.97956], [8.359043, 1.778085, 10.093247], [2.449416, 3.552189, 9.206934], [4.419317, 5.322488, 8.350204], [4.419327, 2.749631, 7.454286], [2.449311, 4.496473, 6.448527], [2.449353, 1.841935, 5.8501], [6.388785, 4.495732, 15.565268], [8.35912, 6.369321, 16.80086], [6.389069, 8.119447, 17.413106], [6.389076, 5.441619, 18.402788], [8.358984, 7.272113, 19.309547], [2.449343, 3.319776, 0.01131], [4.419301, 5.093718, 0.876948], [6.38921, 6.924213, 1.783707], [6.389216, 4.246385, 2.773388], [4.419165, 5.99651, 3.385634], [4.419601, 3.465269, 4.621226], [4.419233, 6.119067, 14.336395], [6.389174, 7.869359, 13.737968], [4.419159, 9.616201, 12.732208], [4.419168, 7.043344, 11.83629], [6.38907, 8.813643, 10.97956], [2.449343, 6.182916, 10.093247], [4.419316, 7.95702, 9.206934], [6.389217, 0.917657, 8.350204], [6.389227, 7.154462, 7.454286], [4.419211, 8.901304, 6.448527], [4.419253, 6.246765, 5.8501], [8.358685, 8.900562, 15.565268], [2.44942, 1.964491, 16.80086], [8.358969, 3.714616, 17.413106], [8.358976, 9.846449, 18.402788], [2.449284, 2.867283, 19.309547], [4.419243, 7.724607, 0.01131], [6.389201, 0.688888, 0.876948], [0.47951, 2.519383, 1.783707], [0.479516, 8.651215, 2.773388], [6.389065, 1.59168, 3.385634], [6.389501, 7.8701, 4.621226], [6.389133, 1.714236, 14.336395], [8.359074, 3.464528, 13.737968], [6.389059, 5.21137, 12.732208], [6.389068, 2.638514, 11.83629], [8.35897, 4.408812, 10.97956], [4.419243, 1.778085, 10.093247], [6.389216, 3.552189, 9.206934], [8.359117, 5.322488, 8.350204], [8.359127, 2.749631, 7.454286], [6.389111, 4.496473, 6.448527], [6.389153, 1.841935, 5.8501], [2.448985, 4.495732, 15.565268], [4.41932, 6.369321, 16.80086], [2.449269, 8.119447, 17.413106], [2.449276, 5.441619, 18.402788], [4.419184, 7.272113, 19.309547], [6.389143, 3.319776, 0.01131], [0.479501, 5.093718, 0.876948], [2.44941, 6.924213, 1.783707], [2.449416, 4.246385, 2.773388], [0.479365, 5.99651, 3.385634], [0.479801, 3.465269, 4.621226], [8.359033, 6.119067, 14.336395], [2.449374, 7.869359, 13.737968], [8.358959, 9.616201, 12.732208], [8.358968, 7.043344, 11.83629], [2.44927, 8.813643, 10.97956], [6.389143, 6.182916, 10.093247], [8.359116, 7.95702, 9.206934], [2.449417, 0.917657, 8.350204], [2.449427, 7.154462, 7.454286], [8.359011, 8.901304, 6.448527], [8.359053, 6.246765, 5.8501]]}}, {"cell": "Σ5(210) tilt boundary with one Zr", "site": "in place of one Pt, 0.0 Å from site 3, 12 neighbours at 2.83–2.96 Å and the next at 3.90", "energy_from_the_grain_eV": -0.34, "k_mesh": [4, 4, 2], "energy_eV": -1094891.887797451, "stress_GPa": [[4.3838, -0.0007, -0.0015], [-0.0007, 3.1421, 0.1238], [-0.0015, 0.1238, -2.3341]], "total_site_moment_bohr_magnetons": 0.0, "start_made_by": "relaxation in the learned potential PET-OMat", "start_angstrom": {"symbols": ["Pt", "Pt", "Pt", "Pt", "Pt", "Pt", "Pt", "Pt", "Pt", "Pt", "Pt", "Pt", "Pt", "Pt", "Pt", "Pt", "Pt", "Pt", "Pt", "Pt", "Pt", "Pt", "Pt", "Pt", "Pt", "Pt", "Pt", "Pt", "Pt", "Pt", "Pt", "Pt", "Pt", "Pt", "Pt", "Pt", "Pt", "Pt", "Pt", "Pt", "Pt", "Pt", "Pt", "Pt", "Pt", "Pt", "Pt", "Pt", "Pt", "Pt", "Pt", "Pt", "Pt", "Pt", "Zr", "Pt", "Pt", "Pt", "Pt", "Pt", "Pt", "Pt", "Pt", "Pt", "Pt", "Pt", "Pt", "Pt", "Pt", "Pt", "Pt", "Pt", "Pt", "Pt", "Pt", "Pt", "Pt", "Pt", "Pt", "Pt", "Pt", "Pt", "Pt", "Pt", "Pt", "Pt", "Pt", "Pt"], "cell": [[7.8796, 0.0, 0.0], [0.0, 8.809661, 0.0], [1.9699, 1.321449, 20.163874]], "positions": [[4.416853, 8.917522, 15.573638], [6.3864, 2.023585, 16.793143], [4.420826, 3.781683, 17.424972], [4.421359, 9.903829, 18.391228], [6.410407, 2.937326, 19.289308], [0.479103, 7.792986, 0.0042], [2.451393, 0.772577, 0.822882], [4.427857, 2.565707, 1.775378], [4.424421, 8.706125, 2.77177], [2.452779, 1.625832, 3.376284], [2.449088, 7.839483, 4.622636], [2.445591, 1.675223, 14.336072], [4.415052, 3.425105, 13.755623], [2.449016, 5.176256, 12.736897], [2.447583, 2.605372, 11.841676], [4.420436, 4.372731, 10.996651], [8.344405, 1.740479, 10.121388], [2.447372, 3.51229, 9.224631], [4.431696, 5.277734, 8.365247], [4.430316, 2.677548, 7.463062], [2.447661, 4.366638, 6.49297], [2.448091, 1.750933, 5.857017], [6.389443, 4.51012, 15.577926], [8.361092, 6.427032, 16.789648], [6.394654, 8.179826, 17.413126], [6.395286, 5.512044, 18.403243], [8.361955, 7.331642, 19.299459], [2.451671, 3.388761, 0.005359], [4.431656, 5.156634, 0.881329], [6.391146, 7.00767, 1.805605], [6.390875, 4.349952, 2.77945], [4.389864, 6.063883, 3.374591], [4.448077, 3.506253, 4.631564], [4.410463, 6.080094, 14.351271], [6.385518, 7.827144, 13.762051], [4.41756, 9.576737, 12.745285], [4.419627, 7.004024, 11.851883], [6.386669, 8.766027, 11.002151], [2.448347, 6.141056, 10.09934], [4.424609, 7.917478, 9.222825], [6.38792, 0.874513, 8.368073], [6.387216, 7.129559, 7.427639], [4.413515, 8.820475, 6.455685], [4.382777, 6.167708, 5.875601], [8.357659, 8.917672, 15.566617], [2.458995, 2.021076, 16.790774], [8.36189, 3.773638, 17.414346], [8.361848, 9.899378, 18.386561], [2.433584, 2.93754, 19.287492], [4.424608, 7.792841, 0.004207], [6.392582, 0.749921, 0.861549], [0.475593, 2.565048, 1.775842], [0.478661, 8.705726, 2.772852], [6.39086, 1.645332, 3.365843], [6.389931, 7.905235, 4.623917], [6.387207, 1.676213, 14.340607], [8.358358, 3.424962, 13.753508], [6.384967, 5.168779, 12.759838], [6.38685, 2.603622, 11.851008], [8.353428, 4.37295, 10.997109], [4.430521, 1.7405, 10.121403], [6.387309, 3.510397, 9.219912], [8.343009, 5.277906, 8.366285], [8.344815, 2.677207, 7.462338], [6.387471, 4.458752, 6.465797], [6.386512, 1.749457, 5.854079], [2.446078, 4.502387, 15.573943], [4.424085, 6.432563, 16.806579], [2.448308, 8.177513, 17.412082], [2.448167, 5.512889, 18.40217], [4.421697, 7.33441, 19.3183], [6.392163, 3.388822, 0.017418], [0.471924, 5.156864, 0.881926], [2.45143, 6.999028, 1.764792], [2.450413, 4.248983, 2.760282], [0.512192, 6.064395, 3.375582], [0.448257, 3.505962, 4.631735], [8.362264, 6.08236, 14.34083], [2.448543, 7.830073, 13.747538], [8.356178, 9.575607, 12.743159], [8.355238, 7.00326, 11.848723], [2.447919, 8.772267, 10.998499], [6.386706, 6.136915, 10.119458], [8.350624, 7.917733, 9.22256], [2.4479, 0.894755, 8.405044], [2.448197, 7.115166, 7.482677], [8.362093, 8.8204, 6.455145], [8.392037, 6.167371, 5.877124]]}, "relaxed_by_dft_angstrom": {"symbols": ["Pt", "Pt", "Pt", "Pt", "Pt", "Pt", "Pt", "Pt", "Pt", "Pt", "Pt", "Pt", "Pt", "Pt", "Pt", "Pt", "Pt", "Pt", "Pt", "Pt", "Pt", "Pt", "Pt", "Pt", "Pt", "Pt", "Pt", "Pt", "Pt", "Pt", "Pt", "Pt", "Pt", "Pt", "Pt", "Pt", "Pt", "Pt", "Pt", "Pt", "Pt", "Pt", "Pt", "Pt", "Pt", "Pt", "Pt", "Pt", "Pt", "Pt", "Pt", "Pt", "Pt", "Pt", "Zr", "Pt", "Pt", "Pt", "Pt", "Pt", "Pt", "Pt", "Pt", "Pt", "Pt", "Pt", "Pt", "Pt", "Pt", "Pt", "Pt", "Pt", "Pt", "Pt", "Pt", "Pt", "Pt", "Pt", "Pt", "Pt", "Pt", "Pt", "Pt", "Pt", "Pt", "Pt", "Pt", "Pt"], "cell": [[7.8796, 0.0, 0.0], [0.0, 8.809661, 0.0], [1.9699, 1.321449, 20.163874]], "positions": [[4.418311, 8.913661, 15.573377], [6.38863, 2.023364, 16.797688], [4.418699, 3.780449, 17.413557], [4.420147, 9.905196, 18.388593], [6.406578, 2.940878, 19.287215], [0.47725, 7.798832, 0.003089], [2.450379, 0.780911, 0.822637], [4.426031, 2.57631, 1.768051], [4.429593, 8.730292, 2.768481], [2.450982, 1.649157, 3.376057], [2.449867, 7.887104, 4.62628], [2.446686, 1.661384, 14.339434], [4.418862, 3.411071, 13.756552], [2.449285, 5.170165, 12.738737], [2.447892, 2.599291, 11.845652], [4.421629, 4.367134, 10.998442], [8.345593, 1.736591, 10.128908], [2.447984, 3.50856, 9.22736], [4.427666, 5.2735, 8.367923], [4.427149, 2.670209, 7.467727], [2.448701, 4.360995, 6.493742], [2.448004, 1.741416, 5.863556], [6.389865, 4.501242, 15.567394], [8.358969, 6.42381, 16.794689], [6.393173, 8.180051, 17.412782], [6.39159, 5.511391, 18.398615], [8.3602, 7.333074, 19.303491], [2.450265, 3.393229, -0.001932], [4.426381, 5.165962, 0.882647], [6.390429, 7.018921, 1.80104], [6.390155, 4.358275, 2.77014], [4.390384, 6.085556, 3.376061], [4.436315, 3.515789, 4.626394], [4.412287, 6.067947, 14.351655], [6.384765, 7.813401, 13.762903], [4.41877, 9.566769, 12.748518], [4.420685, 6.998307, 11.849971], [6.387605, 8.759534, 11.004074], [2.448612, 6.136412, 10.101618], [4.426218, 7.916036, 9.222022], [6.387827, 0.874793, 8.375288], [6.388469, 7.120548, 7.431868], [4.421402, 8.817025, 6.459052], [4.384117, 6.160396, 5.880553], [8.358977, 8.901742, 15.560797], [2.45293, 2.018831, 16.793645], [8.361457, 3.776241, 17.407247], [8.360842, 9.89809, 18.38586], [2.435141, 2.940462, 19.284398], [4.424439, 7.799528, 0.003386], [6.391293, 0.765036, 0.857788], [0.475681, 2.575831, 1.767296], [0.471832, 8.73001, 2.768507], [6.390917, 1.674177, 3.3692], [6.389103, 7.878652, 4.62518], [6.388881, 1.657948, 14.346939], [8.356911, 3.412997, 13.753337], [6.386626, 5.163713, 12.75869], [6.387562, 2.598423, 11.855824], [8.353792, 4.36699, 10.998624], [4.429921, 1.737152, 10.129439], [6.388134, 3.507437, 9.220455], [8.348442, 5.273575, 8.368046], [8.348977, 2.670194, 7.467582], [6.388337, 4.441199, 6.471008], [6.387674, 1.750262, 5.859781], [2.447876, 4.494259, 15.561353], [4.422515, 6.432826, 16.80717], [2.44705, 8.177285, 17.411832], [2.449774, 5.512607, 18.396587], [4.420847, 7.338981, 19.317436], [6.391137, 3.395733, 0.008509], [0.474869, 5.165919, 0.882785], [2.450684, 7.01977, 1.767966], [2.450344, 4.272347, 2.750943], [0.510858, 6.085398, 3.376098], [0.463348, 3.515141, 4.625657], [8.363671, 6.07289, 14.34369], [2.451289, 7.818539, 13.750432], [8.356508, 9.56585, 12.746883], [8.355102, 6.99708, 11.847208], [2.447991, 8.765176, 11.002068], [6.387348, 6.131476, 10.115287], [8.349757, 7.915982, 9.221425], [2.448204, 0.888741, 8.410757], [2.448124, 7.11328, 7.480592], [8.354887, 8.816957, 6.457247], [8.392262, 6.15981, 5.880372]]}}, {"cell": "Σ5(210) tilt boundary with one Zr", "site": "in place of one Pt, 0.3 Å from site 4, 11 neighbours at 2.74–3.06 Å and the next at 3.34", "energy_from_the_grain_eV": -0.277, "k_mesh": [4, 4, 2], "energy_eV": -1094891.8348029773, "stress_GPa": [[4.1785, 0.0073, -0.0128], [0.0073, 2.7496, -0.1857], [-0.0128, -0.1857, -1.6729]], "total_site_moment_bohr_magnetons": 0.0, "start_made_by": "relaxation in the learned potential PET-OMat", "start_angstrom": {"symbols": ["Pt", "Pt", "Pt", "Pt", "Pt", "Pt", "Pt", "Pt", "Pt", "Pt", "Pt", "Pt", "Pt", "Pt", "Pt", "Pt", "Pt", "Pt", "Pt", "Pt", "Pt", "Pt", "Pt", "Pt", "Pt", "Pt", "Pt", "Pt", "Pt", "Pt", "Pt", "Pt", "Pt", "Pt", "Pt", "Pt", "Pt", "Pt", "Pt", "Pt", "Pt", "Pt", "Pt", "Pt", "Pt", "Pt", "Pt", "Pt", "Pt", "Pt", "Pt", "Pt", "Pt", "Pt", "Pt", "Pt", "Pt", "Pt", "Pt", "Pt", "Pt", "Pt", "Pt", "Pt", "Pt", "Pt", "Pt", "Pt", "Pt", "Pt", "Pt", "Pt", "Pt", "Pt", "Pt", "Pt", "Pt", "Pt", "Pt", "Pt", "Pt", "Pt", "Pt", "Pt", "Pt", "Pt", "Zr", "Pt"], "cell": [[7.8796, 0.0, 0.0], [0.0, 8.809661, 0.0], [1.9699, 1.321449, 20.163874]], "positions": [[4.418365, 8.895783, 15.569997], [6.39454, 1.914928, 16.824968], [4.421893, 3.656699, 17.420994], [4.422102, 9.792297, 18.417459], [6.392934, 2.812209, 19.332195], [0.483891, 7.66996, 0.029247], [2.442624, 0.62576, 0.895517], [4.42216, 2.453095, 1.816108], [4.422104, 8.591838, 2.757805], [2.445681, 1.508565, 3.416761], [2.490352, 7.794621, 4.618437], [2.445246, 1.760183, 14.355408], [4.416807, 3.525209, 13.752545], [2.444674, 5.280396, 12.736956], [2.428817, 2.699948, 11.874076], [4.416107, 4.470518, 11.004776], [8.355591, 1.840086, 10.100801], [2.424664, 3.603216, 9.254881], [4.417085, 5.36516, 8.390936], [4.418302, 2.789123, 7.557517], [2.436517, 4.555924, 6.533585], [2.53866, 1.965336, 5.860505], [6.386451, 4.497843, 15.570026], [8.3602, 6.3101, 16.809618], [6.390444, 8.064243, 17.421661], [6.390746, 5.384054, 18.408792], [8.372236, 7.215703, 19.31229], [2.452882, 3.254951, 0.016536], [4.423001, 5.022191, 0.86011], [6.405364, 6.859744, 1.788318], [6.411801, 4.163403, 2.761173], [4.423072, 5.937202, 3.340692], [4.420844, 3.614801, 4.627154], [4.414057, 6.19471, 14.326452], [6.38836, 7.928708, 13.715272], [4.415959, 9.669516, 12.74293], [4.415658, 7.108884, 11.809028], [6.397239, 8.883178, 10.956947], [2.438129, 6.266166, 10.076364], [4.416511, 8.03572, 9.17972], [6.397573, 0.971612, 8.325573], [6.385204, 7.220242, 7.422809], [4.415804, 8.93621, 6.409986], [4.416747, 6.233794, 5.838307], [8.357137, 8.900884, 15.581366], [2.453754, 1.910029, 16.821181], [8.363436, 3.658291, 17.422008], [8.363668, 9.791662, 18.419281], [2.453662, 2.810855, 19.323591], [4.422434, 7.664737, 0.021894], [6.403211, 0.625685, 0.894574], [0.482639, 2.435539, 1.794281], [0.480824, 8.561309, 2.867589], [6.398175, 1.510254, 3.415294], [6.347546, 7.796371, 4.619668], [6.384303, 1.758553, 14.358774], [8.35435, 3.524285, 13.76135], [6.386746, 5.281208, 12.737719], [6.402957, 2.699683, 11.876189], [8.355624, 4.483344, 11.004041], [4.41686, 1.8462, 10.153561], [6.408754, 3.603306, 9.255569], [8.356333, 5.403388, 8.372549], [8.356556, 2.76794, 7.456313], [6.397017, 4.553827, 6.532303], [6.296461, 1.960415, 5.859954], [2.449014, 4.494729, 15.566855], [4.427155, 6.307417, 16.798859], [2.454557, 8.060322, 17.408348], [2.45508, 5.382789, 18.403065], [4.41435, 7.2159, 19.309687], [6.393577, 3.255443, 0.015709], [0.484097, 5.02565, 0.87713], [2.43991, 6.859369, 1.788548], [2.432947, 4.162075, 2.761789], [0.483738, 5.893883, 3.396633], [0.478635, 3.333332, 4.631887], [8.355763, 6.193405, 14.343676], [2.442641, 7.929767, 13.714702], [8.354854, 9.666673, 12.743805], [8.355538, 7.10648, 11.827321], [2.434113, 8.883967, 10.956595], [6.394601, 6.266058, 10.076404], [8.356086, 8.056605, 9.126615], [2.436199, 0.972443, 8.325387], [2.448374, 7.220848, 7.422724], [8.360143, 8.961725, 6.253591], [8.355418, 6.258973, 5.847527]]}, "relaxed_by_dft_angstrom": {"symbols": ["Pt", "Pt", "Pt", "Pt", "Pt", "Pt", "Pt", "Pt", "Pt", "Pt", "Pt", "Pt", "Pt", "Pt", "Pt", "Pt", "Pt", "Pt", "Pt", "Pt", "Pt", "Pt", "Pt", "Pt", "Pt", "Pt", "Pt", "Pt", "Pt", "Pt", "Pt", "Pt", "Pt", "Pt", "Pt", "Pt", "Pt", "Pt", "Pt", "Pt", "Pt", "Pt", "Pt", "Pt", "Pt", "Pt", "Pt", "Pt", "Pt", "Pt", "Pt", "Pt", "Pt", "Pt", "Pt", "Pt", "Pt", "Pt", "Pt", "Pt", "Pt", "Pt", "Pt", "Pt", "Pt", "Pt", "Pt", "Pt", "Pt", "Pt", "Pt", "Pt", "Pt", "Pt", "Pt", "Pt", "Pt", "Pt", "Pt", "Pt", "Pt", "Pt", "Pt", "Pt", "Pt", "Pt", "Zr", "Pt"], "cell": [[7.8796, 0.0, 0.0], [0.0, 8.809661, 0.0], [1.9699, 1.321449, 20.163874]], "positions": [[4.419179, 8.874311, 15.567708], [6.394424, 1.90215, 16.825062], [4.419433, 3.646922, 17.423645], [4.42104, 9.788585, 18.419235], [6.392022, 2.811868, 19.326483], [0.483046, 7.677509, 0.034134], [2.441479, 0.6386, 0.891929], [4.421587, 2.46357, 1.808987], [4.421741, 8.596228, 2.764271], [2.457528, 1.50845, 3.415232], [2.494292, 7.756598, 4.606852], [2.446685, 1.760624, 14.35513], [4.418682, 3.531968, 13.758316], [2.441403, 5.282469, 12.740675], [2.431018, 2.700655, 11.879335], [4.416649, 4.47098, 11.014693], [8.356021, 1.843856, 10.103525], [2.420692, 3.595725, 9.260748], [4.41715, 5.366552, 8.409259], [4.417071, 2.790029, 7.558322], [2.450215, 4.556826, 6.552737], [2.537106, 1.975233, 5.860246], [6.38927, 4.487009, 15.577137], [8.359072, 6.298325, 16.811095], [6.389053, 8.056805, 17.426621], [6.390228, 5.382814, 18.413982], [8.369993, 7.217005, 19.313827], [2.451823, 3.260054, 0.017336], [4.421455, 5.035996, 0.86388], [6.404423, 6.874958, 1.793856], [6.411628, 4.173226, 2.755173], [4.421735, 5.938046, 3.354399], [4.420579, 3.582999, 4.602507], [4.414214, 6.196606, 14.324832], [6.388216, 7.934465, 13.708758], [4.417155, 9.674607, 12.743859], [4.416842, 7.110544, 11.809147], [6.398636, 8.890143, 10.952074], [2.43856, 6.2689, 10.077261], [4.416993, 8.037868, 9.171871], [6.393623, 0.970678, 8.314606], [6.390773, 7.225968, 7.417527], [4.416651, 8.943431, 6.384675], [4.417809, 6.236612, 5.857681], [8.358787, 8.883354, 15.581213], [2.451497, 1.895922, 16.821174], [8.364079, 3.649902, 17.428521], [8.36389, 9.787304, 18.422174], [2.45261, 2.813305, 19.319031], [4.42182, 7.672938, 0.026002], [6.402929, 0.638328, 0.892346], [0.482397, 2.444104, 1.794791], [0.480731, 8.581473, 2.871989], [6.385711, 1.50966, 3.415505], [6.343349, 7.759708, 4.608818], [6.385644, 1.758868, 14.358994], [8.35479, 3.531903, 13.773926], [6.391466, 5.283713, 12.742534], [6.401879, 2.701236, 11.881577], [8.355846, 4.482522, 11.012273], [4.417033, 1.849114, 10.152227], [6.412791, 3.595418, 9.26062], [8.356405, 5.391042, 8.384628], [8.357339, 2.761867, 7.450443], [6.384145, 4.556255, 6.552476], [6.298005, 1.974031, 5.861094], [2.448891, 4.477947, 15.569983], [4.426585, 6.293989, 16.80084], [2.45455, 8.051163, 17.413552], [2.454528, 5.383017, 18.406864], [4.414323, 7.217669, 19.311304], [6.392767, 3.260724, 0.017514], [0.483185, 5.037761, 0.878026], [2.439109, 6.875911, 1.793702], [2.431281, 4.173502, 2.756189], [0.482005, 5.899045, 3.402863], [0.479083, 3.333023, 4.61054], [8.357616, 6.203072, 14.341165], [2.445106, 7.935898, 13.706367], [8.355593, 9.672798, 12.744551], [8.356166, 7.113576, 11.816761], [2.434415, 8.890002, 10.951711], [6.394892, 6.268724, 10.077489], [8.356749, 8.063928, 9.117284], [2.440366, 0.970646, 8.314443], [2.443743, 7.22551, 7.417296], [8.358538, 8.958225, 6.194025], [8.35681, 6.234578, 5.86369]]}}, {"cell": "Σ5(210) tilt boundary with one Zr", "site": "in place of one Pt, 0.1 Å from site 5, 11 neighbours at 2.74–2.95 Å and the next at 3.48", "energy_from_the_grain_eV": -0.263, "k_mesh": [4, 4, 2], "energy_eV": -1094891.8185423415, "stress_GPa": [[4.1574, 0.0051, -0.0005], [0.0051, 2.7971, 0.1941], [-0.0005, 0.1941, -1.892]], "total_site_moment_bohr_magnetons": 0.0, "start_made_by": "relaxation in the learned potential PET-OMat", "start_angstrom": {"symbols": ["Pt", "Pt", "Pt", "Pt", "Pt", "Pt", "Pt", "Pt", "Pt", "Pt", "Pt", "Pt", "Pt", "Pt", "Pt", "Pt", "Pt", "Pt", "Pt", "Pt", "Pt", "Pt", "Pt", "Pt", "Pt", "Pt", "Pt", "Pt", "Pt", "Pt", "Pt", "Pt", "Pt", "Pt", "Pt", "Pt", "Pt", "Pt", "Pt", "Pt", "Pt", "Pt", "Pt", "Pt", "Pt", "Pt", "Zr", "Pt", "Pt", "Pt", "Pt", "Pt", "Pt", "Pt", "Pt", "Pt", "Pt", "Pt", "Pt", "Pt", "Pt", "Pt", "Pt", "Pt", "Pt", "Pt", "Pt", "Pt", "Pt", "Pt", "Pt", "Pt", "Pt", "Pt", "Pt", "Pt", "Pt", "Pt", "Pt", "Pt", "Pt", "Pt", "Pt", "Pt", "Pt", "Pt", "Pt", "Pt"], "cell": [[7.8796, 0.0, 0.0], [0.0, 8.809661, 0.0], [1.9699, 1.321449, 20.163874]], "positions": [[4.417716, 8.749219, 15.529984], [6.334463, 1.902358, 16.786628], [4.420457, 3.658, 17.449037], [4.420949, 9.806401, 18.466436], [6.39271, 2.809566, 19.30541], [0.46348, 7.675927, 0.051065], [2.451597, 0.617976, 0.930822], [4.426656, 2.446089, 1.774647], [4.431733, 8.589379, 2.814368], [2.45257, 1.534974, 3.410152], [2.448994, 7.85225, 4.633101], [2.470526, 1.779207, 14.319255], [4.417114, 3.552088, 13.719358], [2.44105, 5.264315, 12.754371], [2.43845, 2.697587, 11.829677], [4.417138, 4.462762, 10.986502], [8.358347, 1.832623, 10.084942], [2.447439, 3.602161, 9.204514], [4.418248, 5.364598, 8.356897], [4.420019, 2.795207, 7.455889], [2.44794, 4.541914, 6.441663], [2.447797, 1.892297, 5.862433], [6.345181, 4.490671, 15.597691], [8.361269, 6.34258, 16.814888], [6.389774, 8.079528, 17.444812], [6.386336, 5.399197, 18.400908], [8.361089, 7.19969, 19.333176], [2.451924, 3.260141, 0.008404], [4.426998, 5.024031, 0.877974], [6.3908, 6.858112, 1.811754], [6.391383, 4.188565, 2.774198], [4.416882, 5.925633, 3.396676], [4.41739, 3.441493, 4.614252], [4.41668, 6.237155, 14.310119], [6.435017, 7.94389, 13.713735], [4.417336, 9.662216, 12.725803], [4.4178, 7.092583, 11.815599], [6.388196, 8.869514, 10.972493], [2.438855, 6.228019, 10.097204], [4.417776, 8.00117, 9.207015], [6.387413, 0.960168, 8.351664], [6.386677, 7.191469, 7.461614], [4.411595, 8.942953, 6.454134], [4.422162, 6.287094, 5.852587], [8.357553, 9.064328, 15.604422], [2.507342, 1.902296, 16.787263], [8.360869, 3.652749, 17.361748], [8.360381, 9.810299, 18.407422], [2.449927, 2.809654, 19.306255], [4.439282, 7.675981, 0.050818], [6.390964, 0.62804, 0.888268], [0.476493, 2.446456, 1.774717], [0.470828, 8.589766, 2.814005], [6.391754, 1.552309, 3.397894], [6.389201, 7.877373, 4.645391], [6.363049, 1.778716, 14.318476], [8.356699, 3.534446, 13.826613], [6.393179, 5.264781, 12.754155], [6.396676, 2.698004, 11.829514], [8.357327, 4.457539, 10.996025], [4.417011, 1.830693, 10.090314], [6.387905, 3.601523, 9.205798], [8.357085, 5.36447, 8.350393], [8.355764, 2.795314, 7.453572], [6.387096, 4.534001, 6.440512], [6.387888, 1.87663, 5.855759], [2.490164, 4.489796, 15.598085], [4.421629, 6.313311, 16.808529], [2.452095, 8.079467, 17.445858], [2.455952, 5.399056, 18.401133], [4.42187, 7.258159, 19.34685], [6.391032, 3.231343, -0.041797], [0.477056, 5.024283, 0.877384], [2.452, 6.864478, 1.811582], [2.451867, 4.174737, 2.747836], [0.487124, 5.926786, 3.394908], [0.482575, 3.441914, 4.612629], [8.357049, 6.189642, 14.351448], [2.399496, 7.944594, 13.714113], [8.356939, 9.69535, 12.728005], [8.357381, 7.094182, 11.835022], [2.446642, 8.868302, 10.973777], [6.396585, 6.228015, 10.097629], [8.357328, 8.004046, 9.204617], [2.448495, 0.958299, 8.352884], [2.448891, 7.188596, 7.458703], [8.364163, 8.941745, 6.454627], [8.352132, 6.285275, 5.850167]]}, "relaxed_by_dft_angstrom": {"symbols": ["Pt", "Pt", "Pt", "Pt", "Pt", "Pt", "Pt", "Pt", "Pt", "Pt", "Pt", "Pt", "Pt", "Pt", "Pt", "Pt", "Pt", "Pt", "Pt", "Pt", "Pt", "Pt", "Pt", "Pt", "Pt", "Pt", "Pt", "Pt", "Pt", "Pt", "Pt", "Pt", "Pt", "Pt", "Pt", "Pt", "Pt", "Pt", "Pt", "Pt", "Pt", "Pt", "Pt", "Pt", "Pt", "Pt", "Zr", "Pt", "Pt", "Pt", "Pt", "Pt", "Pt", "Pt", "Pt", "Pt", "Pt", "Pt", "Pt", "Pt", "Pt", "Pt", "Pt", "Pt", "Pt", "Pt", "Pt", "Pt", "Pt", "Pt", "Pt", "Pt", "Pt", "Pt", "Pt", "Pt", "Pt", "Pt", "Pt", "Pt", "Pt", "Pt", "Pt", "Pt", "Pt", "Pt", "Pt", "Pt"], "cell": [[7.8796, 0.0, 0.0], [0.0, 8.809661, 0.0], [1.9699, 1.321449, 20.163874]], "positions": [[4.418974, 8.725845, 15.51462], [6.330385, 1.877661, 16.792306], [4.420018, 3.637763, 17.447469], [4.420565, 9.795684, 18.484082], [6.387622, 2.804981, 19.303969], [0.463186, 7.678088, 0.0583], [2.450706, 0.627921, 0.938441], [4.427038, 2.454787, 1.776435], [4.42863, 8.598821, 2.823592], [2.450194, 1.548774, 3.411398], [2.450321, 7.848218, 4.635222], [2.459134, 1.790048, 14.323517], [4.418008, 3.547029, 13.706808], [2.434486, 5.261933, 12.754582], [2.436209, 2.691226, 11.826753], [4.417746, 4.456723, 10.983816], [8.357691, 1.832564, 10.080691], [2.447296, 3.603276, 9.201635], [4.417132, 5.366743, 8.358412], [4.419979, 2.800301, 7.452558], [2.447026, 4.546385, 6.43715], [2.449385, 1.890807, 5.865139], [6.324455, 4.494879, 15.585426], [8.360617, 6.351361, 16.827075], [6.375095, 8.066443, 17.458649], [6.396823, 5.385113, 18.396596], [8.360607, 7.20696, 19.337367], [2.450929, 3.261494, 0.007153], [4.426494, 5.027876, 0.874469], [6.390638, 6.875782, 1.817741], [6.390213, 4.19148, 2.767241], [4.422173, 5.931244, 3.392329], [4.413258, 3.444855, 4.612594], [4.417624, 6.224436, 14.306502], [6.424648, 7.955036, 13.706615], [4.41857, 9.670231, 12.730145], [4.417379, 7.089951, 11.814354], [6.389868, 8.865827, 10.971276], [2.439272, 6.22837, 10.098611], [4.418242, 8.002296, 9.208758], [6.388568, 0.963119, 8.352296], [6.387197, 7.193715, 7.463172], [4.415151, 8.947581, 6.457096], [4.42232, 6.28942, 5.853167], [8.358425, 9.040285, 15.607002], [2.510323, 1.877333, 16.791489], [8.36008, 3.636191, 17.310149], [8.360315, 9.810485, 18.416159], [2.453522, 2.804775, 19.303131], [4.438682, 7.678236, 0.058469], [6.39077, 0.634091, 0.892445], [0.474846, 2.454791, 1.775121], [0.472903, 8.597479, 2.823331], [6.391779, 1.551761, 3.395658], [6.389025, 7.877303, 4.656089], [6.377205, 1.79125, 14.324372], [8.358328, 3.55141, 13.833468], [6.400972, 5.262355, 12.754925], [6.399287, 2.691269, 11.827512], [8.35735, 4.453827, 10.994872], [4.417593, 1.829329, 10.086912], [6.388387, 3.603861, 9.202565], [8.358247, 5.367491, 8.351736], [8.355963, 2.801144, 7.449553], [6.389094, 4.541156, 6.436102], [6.386697, 1.886556, 5.855043], [2.513993, 4.494359, 15.584815], [4.421051, 6.290409, 16.815489], [2.465847, 8.066347, 17.458091], [2.444835, 5.38533, 18.396072], [4.420845, 7.244072, 19.349888], [6.390745, 3.225682, -0.047993], [0.475617, 5.02764, 0.873707], [2.451413, 6.872535, 1.819972], [2.451085, 4.186968, 2.752867], [0.480105, 5.930015, 3.390108], [0.486252, 3.441567, 4.610666], [8.357484, 6.21683, 14.359406], [2.411168, 7.954979, 13.70669], [8.35708, 9.691443, 12.726794], [8.357846, 7.088844, 11.838339], [2.445411, 8.866022, 10.972603], [6.396139, 6.227091, 10.099533], [8.357322, 8.003019, 9.204582], [2.447168, 0.959414, 8.354126], [2.448995, 7.193625, 7.457073], [8.361119, 8.947898, 6.453914], [8.353484, 6.290001, 5.848805]]}}, {"cell": "clean Σ9(221) tilt boundary", "k_mesh": [4, 4, 2], "energy_eV": -1203525.8249037806, "stress_GPa": [[3.3946, -0.0, -0.0], [-0.0, 2.3259, 0.1208], [-0.0, 0.1208, -1.2792]], "total_site_moment_bohr_magnetons": 0.0, "start_made_by": "relaxation in the learned potential PET-OMat", "start_angstrom": {"symbols": ["Pt", "Pt", "Pt", "Pt", "Pt", "Pt", "Pt", "Pt", "Pt", "Pt", "Pt", "Pt", "Pt", "Pt", "Pt", "Pt", "Pt", "Pt", "Pt", "Pt", "Pt", "Pt", "Pt", "Pt", "Pt", "Pt", "Pt", "Pt", "Pt", "Pt", "Pt", "Pt", "Pt", "Pt", "Pt", "Pt", "Pt", "Pt", "Pt", "Pt", "Pt", "Pt", "Pt", "Pt", "Pt", "Pt", "Pt", "Pt", "Pt", "Pt", "Pt", "Pt", "Pt", "Pt", "Pt", "Pt", "Pt", "Pt", "Pt", "Pt", "Pt", "Pt", "Pt", "Pt", "Pt", "Pt", "Pt", "Pt", "Pt", "Pt", "Pt", "Pt", "Pt", "Pt", "Pt", "Pt", "Pt", "Pt", "Pt", "Pt", "Pt", "Pt", "Pt", "Pt", "Pt", "Pt", "Pt", "Pt", "Pt", "Pt", "Pt", "Pt", "Pt", "Pt", "Pt", "Pt"], "cell": [[8.357578, -0.0, -0.0], [-0.0, 8.357578, -0.0], [0.0, -0.835758, 21.700238]], "positions": [[0.687233, 4.968288, 16.364785], [2.080163, 0.817056, 17.518938], [0.687233, 3.093377, 18.173391], [2.080163, 5.440417, 18.677649], [0.687233, -0.65236, 19.332204], [2.080163, 1.646918, 20.132494], [0.687233, 4.044079, 20.742742], [2.080163, 6.387118, 21.317211], [0.687233, 1.113119, 0.409642], [2.080163, 3.456158, 0.984111], [0.687233, 5.853319, 1.594359], [2.080163, 8.152597, 2.394649], [0.687233, 2.059821, 3.049204], [2.080163, 4.40686, 3.553462], [0.687233, 6.683182, 4.207915], [2.080163, 2.531949, 5.362068], [2.080163, 7.262632, 15.732146], [0.687233, 1.244306, 15.19602], [2.080163, 3.504013, 14.542173], [0.687233, 5.818249, 13.769785], [2.080163, -0.184557, 13.14174], [0.687233, 2.145994, 12.554243], [2.080163, 4.441418, 11.825982], [0.687233, 6.758152, 11.163267], [2.080163, 0.742085, 10.563586], [0.687233, 3.058819, 9.900871], [2.080163, 5.354244, 9.17261], [0.687233, 7.684794, 8.585113], [2.080163, 1.681988, 7.957068], [0.687233, 3.996224, 7.18468], [2.080163, 6.255931, 6.530833], [0.687233, 0.237605, 5.994707], [3.473093, 4.968288, 16.364785], [4.866022, 0.817056, 17.518938], [3.473093, 3.093377, 18.173391], [4.866022, 5.440417, 18.677649], [3.473093, -0.65236, 19.332204], [4.866022, 1.646918, 20.132494], [3.473093, 4.044079, 20.742742], [4.866022, 6.387118, 21.317211], [3.473093, 1.113119, 0.409642], [4.866022, 3.456158, 0.984111], [3.473093, 5.853319, 1.594359], [4.866022, 8.152597, 2.394649], [3.473093, 2.059821, 3.049204], [4.866022, 4.40686, 3.553462], [3.473093, 6.683182, 4.207915], [4.866022, 2.531949, 5.362068], [4.866022, 7.262632, 15.732146], [3.473093, 1.244306, 15.19602], [4.866022, 3.504013, 14.542173], [3.473093, 5.818249, 13.769785], [4.866022, -0.184557, 13.14174], [3.473093, 2.145994, 12.554243], [4.866022, 4.441418, 11.825982], [3.473093, 6.758152, 11.163267], [4.866022, 0.742085, 10.563586], [3.473093, 3.058819, 9.900871], [4.866022, 5.354244, 9.17261], [3.473093, 7.684794, 8.585113], [4.866022, 1.681988, 7.957068], [3.473093, 3.996224, 7.18468], [4.866022, 6.255931, 6.530833], [3.473093, 0.237605, 5.994707], [6.258952, 4.968288, 16.364785], [7.651882, 0.817056, 17.518938], [6.258952, 3.093377, 18.173391], [7.651882, 5.440417, 18.677649], [6.258952, -0.65236, 19.332204], [7.651882, 1.646918, 20.132494], [6.258952, 4.044079, 20.742742], [7.651882, 6.387118, 21.317211], [6.258952, 1.113119, 0.409642], [7.651882, 3.456158, 0.984111], [6.258952, 5.853319, 1.594359], [7.651882, 8.152597, 2.394649], [6.258952, 2.059821, 3.049204], [7.651882, 4.40686, 3.553462], [6.258952, 6.683182, 4.207915], [7.651882, 2.531949, 5.362068], [7.651882, 7.262632, 15.732146], [6.258952, 1.244306, 15.19602], [7.651882, 3.504013, 14.542173], [6.258952, 5.818249, 13.769785], [7.651882, -0.184557, 13.14174], [6.258952, 2.145994, 12.554243], [7.651882, 4.441418, 11.825982], [6.258952, 6.758152, 11.163267], [7.651882, 0.742085, 10.563586], [6.258952, 3.058819, 9.900871], [7.651882, 5.354244, 9.17261], [6.258952, 7.684794, 8.585113], [7.651882, 1.681988, 7.957068], [6.258952, 3.996224, 7.18468], [7.651882, 6.255931, 6.530833], [6.258952, 0.237605, 5.994707]]}, "relaxed_by_dft_angstrom": {"symbols": ["Pt", "Pt", "Pt", "Pt", "Pt", "Pt", "Pt", "Pt", "Pt", "Pt", "Pt", "Pt", "Pt", "Pt", "Pt", "Pt", "Pt", "Pt", "Pt", "Pt", "Pt", "Pt", "Pt", "Pt", "Pt", "Pt", "Pt", "Pt", "Pt", "Pt", "Pt", "Pt", "Pt", "Pt", "Pt", "Pt", "Pt", "Pt", "Pt", "Pt", "Pt", "Pt", "Pt", "Pt", "Pt", "Pt", "Pt", "Pt", "Pt", "Pt", "Pt", "Pt", "Pt", "Pt", "Pt", "Pt", "Pt", "Pt", "Pt", "Pt", "Pt", "Pt", "Pt", "Pt", "Pt", "Pt", "Pt", "Pt", "Pt", "Pt", "Pt", "Pt", "Pt", "Pt", "Pt", "Pt", "Pt", "Pt", "Pt", "Pt", "Pt", "Pt", "Pt", "Pt", "Pt", "Pt", "Pt", "Pt", "Pt", "Pt", "Pt", "Pt", "Pt", "Pt", "Pt", "Pt"], "cell": [[8.357578, 0.0, 0.0], [0.0, 8.357578, 0.0], [0.0, -0.835758, 21.700238]], "positions": [[0.687233, 4.967512, 16.358728], [2.080163, 0.787674, 17.532526], [0.687233, 3.085748, 18.166855], [2.080163, 5.41784, 18.670108], [0.687233, -0.672473, 19.336219], [2.080163, 1.645806, 20.129926], [0.687233, 4.046754, 20.746951], [2.080163, 6.384783, 21.322869], [0.687233, 1.115454, 0.403984], [2.080163, 3.453483, 0.979902], [0.687233, 5.854431, 1.596927], [2.080163, 8.172711, 2.390634], [0.687233, 2.082397, 3.056745], [2.080163, 4.414489, 3.559998], [0.687233, 6.712563, 4.194327], [2.080163, 2.532725, 5.368125], [2.080163, 7.266, 15.711458], [0.687233, 1.245569, 15.215263], [2.080163, 3.506523, 14.548405], [0.687233, 5.819234, 13.757438], [2.080163, -0.182701, 13.127717], [0.687233, 2.153963, 12.572871], [2.080163, 4.440197, 11.824924], [0.687233, 6.74884, 11.146258], [2.080163, 0.751398, 10.580595], [0.687233, 3.06004, 9.901929], [2.080163, 5.346274, 9.153982], [0.687233, 7.682938, 8.599136], [2.080163, 1.681003, 7.969415], [0.687233, 3.993714, 7.178448], [2.080163, 6.254669, 6.51159], [0.687233, 0.234237, 6.015395], [3.473093, 4.967512, 16.358728], [4.866022, 0.787674, 17.532526], [3.473093, 3.085748, 18.166855], [4.866022, 5.41784, 18.670108], [3.473093, -0.672473, 19.336219], [4.866022, 1.645806, 20.129926], [3.473093, 4.046754, 20.746951], [4.866022, 6.384783, 21.322869], [3.473093, 1.115454, 0.403984], [4.866022, 3.453483, 0.979902], [3.473093, 5.854431, 1.596927], [4.866022, 8.172711, 2.390634], [3.473093, 2.082397, 3.056745], [4.866022, 4.414489, 3.559998], [3.473093, 6.712563, 4.194327], [4.866022, 2.532725, 5.368125], [4.866022, 7.266, 15.711458], [3.473093, 1.245569, 15.215263], [4.866022, 3.506523, 14.548405], [3.473093, 5.819234, 13.757438], [4.866022, -0.182701, 13.127717], [3.473093, 2.153963, 12.572871], [4.866022, 4.440197, 11.824924], [3.473093, 6.74884, 11.146258], [4.866022, 0.751398, 10.580595], [3.473093, 3.06004, 9.901929], [4.866022, 5.346274, 9.153982], [3.473093, 7.682938, 8.599136], [4.866022, 1.681003, 7.969415], [3.473093, 3.993714, 7.178448], [4.866022, 6.254669, 6.51159], [3.473093, 0.234237, 6.015395], [6.258952, 4.967512, 16.358728], [7.651882, 0.787674, 17.532526], [6.258952, 3.085748, 18.166855], [7.651882, 5.41784, 18.670108], [6.258952, -0.672473, 19.336219], [7.651882, 1.645806, 20.129926], [6.258952, 4.046754, 20.746951], [7.651882, 6.384783, 21.322869], [6.258952, 1.115454, 0.403984], [7.651882, 3.453483, 0.979902], [6.258952, 5.854431, 1.596927], [7.651882, 8.172711, 2.390634], [6.258952, 2.082397, 3.056745], [7.651882, 4.414489, 3.559998], [6.258952, 6.712563, 4.194327], [7.651882, 2.532725, 5.368125], [7.651882, 7.266, 15.711458], [6.258952, 1.245569, 15.215263], [7.651882, 3.506523, 14.548405], [6.258952, 5.819234, 13.757438], [7.651882, -0.182701, 13.127717], [6.258952, 2.153963, 12.572871], [7.651882, 4.440197, 11.824924], [6.258952, 6.74884, 11.146258], [7.651882, 0.751398, 10.580595], [6.258952, 3.06004, 9.901929], [7.651882, 5.346274, 9.153982], [6.258952, 7.682938, 8.599136], [7.651882, 1.681003, 7.969415], [6.258952, 3.993714, 7.178448], [7.651882, 6.254669, 6.51159], [6.258952, 0.234237, 6.015395]]}}, {"cell": "Σ9(221) tilt boundary with one Zr", "site": "in place of one Pt, 0.1 Å from site 8, with like sites only 2.78 Å apart, 12 neighbours at 2.72–2.84 Å and the next at 3.85", "energy_from_the_grain_eV": -0.367, "k_mesh": [4, 4, 2], "energy_eV": -1195188.9104575522, "stress_GPa": [[2.7187, -0.0, -0.0], [-0.0, 1.5144, -0.0768], [-0.0, -0.0768, -1.8378]], "total_site_moment_bohr_magnetons": 0.0, "start_made_by": "relaxation in the learned potential PET-OMat", "start_angstrom": {"symbols": ["Pt", "Pt", "Pt", "Pt", "Pt", "Pt", "Pt", "Pt", "Pt", "Pt", "Pt", "Pt", "Pt", "Pt", "Pt", "Pt", "Pt", "Pt", "Pt", "Pt", "Pt", "Pt", "Pt", "Pt", "Pt", "Pt", "Pt", "Pt", "Pt", "Pt", "Pt", "Pt", "Pt", "Pt", "Pt", "Pt", "Pt", "Pt", "Pt", "Pt", "Pt", "Pt", "Pt", "Pt", "Pt", "Pt", "Pt", "Pt", "Pt", "Pt", "Pt", "Pt", "Pt", "Pt", "Pt", "Pt", "Pt", "Pt", "Pt", "Pt", "Pt", "Pt", "Pt", "Pt", "Pt", "Pt", "Pt", "Pt", "Pt", "Pt", "Zr", "Pt", "Pt", "Pt", "Pt", "Pt", "Pt", "Pt", "Pt", "Pt", "Pt", "Pt", "Pt", "Pt", "Pt", "Pt", "Pt", "Pt", "Pt", "Pt", "Pt", "Pt", "Pt", "Pt", "Pt", "Pt"], "cell": [[8.357578, 0.0, 0.0], [0.0, 8.357578, 0.0], [0.0, -0.835758, 21.700238]], "positions": [[0.695564, 4.944768, 16.340164], [2.081107, 0.781227, 17.536688], [0.673125, 3.083238, 18.164325], [2.081107, 5.38012, 18.675991], [0.715891, -0.676212, 19.363152], [2.081107, 1.676907, 20.139775], [0.654292, 4.066911, 20.731549], [2.081107, 6.397857, 21.346187], [0.703396, 1.17582, 0.441809], [2.081107, 3.515015, 0.993291], [0.685194, 5.863747, 1.600223], [2.081107, 8.163202, 2.402035], [0.69724, 2.045293, 3.098837], [2.081107, 4.415806, 3.569625], [0.68231, 6.711658, 4.209549], [2.081107, 2.566167, 5.391966], [2.081107, 7.253625, 15.721152], [0.685497, 1.229995, 15.22012], [2.081107, 3.480276, 14.53218], [0.689244, 5.810156, 13.758562], [2.081107, -0.190067, 13.134888], [0.687094, 2.14238, 12.570533], [2.081107, 4.433567, 11.826757], [0.688131, 6.747202, 11.15434], [2.081107, 0.747977, 10.582793], [0.688376, 3.059496, 9.905207], [2.081107, 5.351649, 9.165139], [0.688791, 7.6889, 8.603837], [2.081107, 1.685089, 7.973861], [0.686038, 4.005323, 7.191936], [2.081107, 6.266953, 6.521483], [0.68906, 0.249204, 6.01441], [3.46665, 4.944768, 16.340164], [4.849125, 0.763958, 17.546378], [3.48909, 3.083238, 18.164325], [4.871562, 5.477135, 18.647024], [3.446323, -0.676212, 19.363152], [4.87026, 1.656662, 20.139734], [3.507923, 4.066911, 20.731549], [4.875416, 6.391927, 21.320586], [3.458818, 1.17582, 0.441809], [4.874322, 3.497238, 0.97234], [3.477021, 5.863747, 1.600223], [4.872926, 8.162615, 2.391884], [3.464974, 2.045293, 3.098837], [4.865091, 4.421972, 3.555936], [3.479904, 6.711658, 4.209549], [4.874483, 2.551606, 5.373886], [4.862063, 7.253694, 15.72007], [3.476718, 1.229995, 15.22012], [4.868638, 3.48852, 14.544854], [3.47297, 5.810156, 13.758562], [4.86678, -0.189415, 13.134794], [3.475121, 2.14238, 12.570533], [4.866447, 4.433091, 11.829256], [3.474084, 6.747202, 11.15434], [4.86618, 0.750514, 10.585975], [3.473838, 3.059496, 9.905207], [4.866877, 5.349073, 9.166569], [3.473424, 7.6889, 8.603837], [4.865604, 1.689028, 7.974488], [3.476176, 4.005323, 7.191936], [4.864775, 6.271415, 6.536128], [3.473155, 0.249204, 6.01441], [6.259896, 4.975638, 16.330739], [7.670668, 0.763958, 17.546378], [6.259896, 3.082336, 18.116774], [7.648231, 5.477135, 18.647024], [6.259896, -0.643103, 19.360364], [7.649532, 1.656662, 20.139734], [6.259896, 4.053572, 20.666834], [7.644377, 6.391927, 21.320586], [6.259896, 1.136529, 0.413777], [7.645471, 3.497238, 0.97234], [6.259896, 5.866048, 1.594146], [7.646866, 8.162615, 2.391884], [6.259896, 2.09078, 3.04336], [7.654702, 4.421972, 3.555936], [6.259896, 6.722933, 4.245595], [7.64531, 2.551606, 5.373886], [7.657729, 7.253694, 15.72007], [6.259896, 1.225838, 15.227403], [7.651154, 3.48852, 14.544854], [6.259896, 5.814851, 13.751248], [7.653012, -0.189415, 13.134794], [6.259896, 2.144192, 12.576223], [7.653346, 4.433091, 11.829256], [6.259896, 6.747804, 11.154181], [7.653613, 0.750514, 10.585975], [6.259896, 3.059253, 9.907158], [7.652916, 5.349073, 9.166569], [6.259896, 7.689689, 8.614684], [7.654189, 1.689028, 7.974488], [6.259896, 4.004726, 7.187803], [7.655017, 6.271415, 6.536128], [6.259896, 0.255158, 6.036714]]}, "relaxed_by_dft_angstrom": {"symbols": ["Pt", "Pt", "Pt", "Pt", "Pt", "Pt", "Pt", "Pt", "Pt", "Pt", "Pt", "Pt", "Pt", "Pt", "Pt", "Pt", "Pt", "Pt", "Pt", "Pt", "Pt", "Pt", "Pt", "Pt", "Pt", "Pt", "Pt", "Pt", "Pt", "Pt", "Pt", "Pt", "Pt", "Pt", "Pt", "Pt", "Pt", "Pt", "Pt", "Pt", "Pt", "Pt", "Pt", "Pt", "Pt", "Pt", "Pt", "Pt", "Pt", "Pt", "Pt", "Pt", "Pt", "Pt", "Pt", "Pt", "Pt", "Pt", "Pt", "Pt", "Pt", "Pt", "Pt", "Pt", "Pt", "Pt", "Pt", "Pt", "Pt", "Pt", "Zr", "Pt", "Pt", "Pt", "Pt", "Pt", "Pt", "Pt", "Pt", "Pt", "Pt", "Pt", "Pt", "Pt", "Pt", "Pt", "Pt", "Pt", "Pt", "Pt", "Pt", "Pt", "Pt", "Pt", "Pt", "Pt"], "cell": [[8.357578, 0.0, 0.0], [0.0, 8.357578, 0.0], [0.0, -0.835758, 21.700238]], "positions": [[0.691774, 4.936081, 16.347342], [2.081107, 0.792071, 17.525605], [0.682057, 3.080579, 18.173238], [2.081107, 5.386602, 18.680568], [0.711721, -0.668763, 19.348524], [2.081107, 1.661436, 20.144677], [0.661658, 4.061851, 20.74059], [2.081107, 6.404424, 21.339218], [0.702532, 1.169696, 0.446125], [2.081107, 3.517139, 0.997035], [0.690182, 5.8749, 1.605323], [2.081107, 8.158186, 2.407203], [0.696765, 2.038676, 3.096572], [2.081107, 4.415352, 3.566134], [0.680538, 6.707648, 4.218492], [2.081107, 2.564695, 5.387785], [2.081107, 7.24593, 15.725157], [0.68678, 1.225412, 15.209412], [2.081107, 3.481165, 14.533896], [0.688333, 5.8066, 13.762756], [2.081107, -0.192377, 13.135606], [0.68718, 2.141698, 12.566286], [2.081107, 4.433688, 11.828285], [0.687683, 6.74843, 11.157327], [2.081107, 0.747327, 10.579224], [0.687816, 3.060878, 9.903748], [2.081107, 5.35273, 9.169779], [0.689116, 7.690473, 8.603662], [2.081107, 1.689552, 7.972325], [0.686933, 4.009089, 7.189585], [2.081107, 6.272168, 6.528103], [0.688796, 0.254296, 6.013891], [3.47044, 4.936081, 16.347342], [4.852158, 0.785464, 17.532499], [3.480158, 3.080579, 18.173238], [4.861007, 5.477768, 18.656893], [3.450494, -0.668763, 19.348524], [4.870071, 1.648924, 20.144088], [3.500557, 4.061851, 20.74059], [4.875303, 6.388744, 21.313278], [3.459682, 1.169696, 0.446125], [4.872507, 3.497653, 0.977316], [3.472033, 5.8749, 1.605323], [4.872945, 8.156521, 2.389184], [3.465449, 2.038676, 3.096572], [4.858939, 4.42047, 3.550137], [3.481676, 6.707648, 4.218492], [4.874806, 2.555003, 5.372284], [4.859583, 7.253728, 15.720688], [3.475434, 1.225412, 15.209412], [4.87096, 3.487777, 14.549039], [3.473881, 5.8066, 13.762756], [4.866585, -0.190492, 13.133875], [3.475034, 2.141698, 12.566286], [4.86635, 4.433078, 11.830115], [3.474532, 6.74843, 11.157327], [4.867119, 0.750394, 10.580771], [3.474398, 3.060878, 9.903748], [4.866749, 5.352299, 9.169222], [3.473098, 7.690473, 8.603662], [4.866602, 1.692405, 7.970092], [3.475282, 4.009089, 7.189585], [4.863838, 6.275331, 6.540985], [3.473418, 0.254296, 6.013891], [6.259896, 4.988237, 16.347962], [7.667635, 0.785464, 17.532499], [6.259896, 3.084024, 18.121647], [7.658785, 5.477768, 18.656893], [6.259896, -0.637642, 19.345854], [7.649722, 1.648924, 20.144088], [6.259896, 4.038057, 20.663648], [7.64449, 6.388744, 21.313278], [6.259896, 1.124948, 0.416962], [7.647285, 3.497653, 0.977316], [6.259896, 5.863998, 1.58992], [7.646847, 8.156521, 2.389184], [6.259896, 2.0845, 3.044129], [7.660854, 4.42047, 3.550137], [6.259896, 6.711928, 4.246452], [7.644987, 2.555003, 5.372284], [7.66021, 7.253728, 15.720688], [6.259896, 1.224519, 15.217502], [7.648832, 3.487777, 14.549039], [6.259896, 5.811466, 13.757491], [7.653208, -0.190492, 13.133875], [6.259896, 2.144555, 12.57224], [7.653442, 4.433078, 11.830115], [6.259896, 6.748899, 11.157646], [7.652674, 0.750394, 10.580771], [6.259896, 3.061873, 9.904768], [7.653044, 5.352299, 9.169222], [6.259896, 7.692111, 8.610242], [7.653191, 1.692405, 7.970092], [6.259896, 4.011425, 7.186568], [7.655955, 6.275331, 6.540985], [6.259896, 0.25723, 6.027411]]}}, {"cell": "Σ9(221) tilt boundary with one Zr", "site": "in place of one Pt, 0.3 Å from site 3, with like sites only 2.79 Å apart, 11 neighbours at 2.65–3.03 Å and the next at 3.63", "energy_from_the_grain_eV": -0.15, "k_mesh": [4, 4, 2], "energy_eV": -1195188.6973095443, "stress_GPa": [[2.6508, -0.0, -0.0], [-0.0, 1.5444, -0.0845], [-0.0, -0.0845, -1.5642]], "total_site_moment_bohr_magnetons": 0.0, "start_made_by": "relaxation in the learned potential PET-OMat", "start_angstrom": {"symbols": ["Pt", "Pt", "Pt", "Pt", "Pt", "Pt", "Pt", "Pt", "Pt", "Pt", "Pt", "Pt", "Pt", "Pt", "Pt", "Pt", "Pt", "Pt", "Pt", "Pt", "Pt", "Pt", "Pt", "Pt", "Pt", "Pt", "Pt", "Pt", "Pt", "Pt", "Pt", "Pt", "Pt", "Pt", "Pt", "Pt", "Pt", "Pt", "Pt", "Pt", "Pt", "Pt", "Pt", "Pt", "Pt", "Pt", "Pt", "Pt", "Pt", "Pt", "Pt", "Pt", "Pt", "Pt", "Pt", "Pt", "Pt", "Pt", "Pt", "Pt", "Pt", "Pt", "Pt", "Pt", "Pt", "Pt", "Pt", "Pt", "Pt", "Pt", "Pt", "Pt", "Pt", "Pt", "Pt", "Pt", "Pt", "Pt", "Pt", "Pt", "Pt", "Pt", "Pt", "Pt", "Pt", "Pt", "Pt", "Pt", "Pt", "Pt", "Pt", "Pt", "Pt", "Pt", "Pt", "Zr"], "cell": [[8.357578, 0.0, 0.0], [0.0, 8.357578, 0.0], [0.0, -0.835758, 21.700238]], "positions": [[0.685565, 4.949453, 16.361346], [2.081107, 0.795344, 17.540324], [0.688215, 3.080295, 18.179626], [2.081107, 5.419354, 18.664896], [0.686817, -0.675976, 19.337849], [2.081107, 1.631946, 20.143988], [0.690509, 4.041442, 20.740085], [2.081107, 6.381598, 21.319724], [0.687442, 1.094598, 0.429003], [2.081107, 3.430775, 0.98412], [0.691325, 5.845124, 1.579296], [2.081107, 8.132552, 2.404533], [0.698022, 2.02148, 3.100358], [2.081107, 4.387132, 3.541788], [0.691167, 6.67211, 4.21591], [2.081107, 2.575064, 5.418435], [2.081107, 7.261083, 15.739117], [0.687078, 1.240972, 15.219462], [2.081107, 3.501383, 14.559063], [0.683334, 5.831947, 13.781018], [2.081107, -0.172227, 13.15199], [0.685956, 2.164027, 12.572025], [2.081107, 4.471682, 11.87336], [0.683839, 6.778023, 11.173101], [2.081107, 0.758381, 10.598663], [0.692982, 3.076197, 9.938727], [2.081107, 5.381023, 9.215211], [0.688257, 7.706271, 8.59439], [2.081107, 1.661066, 7.994306], [0.71104, 4.00246, 7.285109], [2.081107, 6.277323, 6.542385], [0.649573, 0.264776, 5.989498], [3.476649, 4.949453, 16.361346], [4.869743, 0.793174, 17.534361], [3.473999, 3.080295, 18.179626], [4.867752, 5.415254, 18.664128], [3.475398, -0.675976, 19.337849], [4.869571, 1.623612, 20.14041], [3.471706, 4.041442, 20.740085], [4.867425, 6.384394, 21.321983], [3.474772, 1.094598, 0.429003], [4.868487, 3.413421, 0.961919], [3.470889, 5.845124, 1.579296], [4.872093, 8.135275, 2.440909], [3.464193, 2.02148, 3.100358], [4.846705, 4.377965, 3.458221], [3.471047, 6.67211, 4.21591], [4.817975, 2.692096, 5.407666], [4.865396, 7.262019, 15.727795], [3.475136, 1.240972, 15.219462], [4.867647, 3.500208, 14.540454], [3.47888, 5.831947, 13.781018], [4.87006, -0.16453, 13.134291], [3.476258, 2.164027, 12.572025], [4.871988, 4.464087, 11.830345], [3.478375, 6.778023, 11.173101], [4.874519, 0.761536, 10.548517], [3.469233, 3.076197, 9.938727], [4.874596, 5.401987, 9.178351], [3.473957, 7.706271, 8.59439], [4.885693, 1.685477, 7.923692], [3.451174, 4.00246, 7.285109], [4.869906, 6.319639, 6.523431], [3.512641, 0.264776, 5.989498], [6.259896, 4.950409, 16.351603], [7.650049, 0.793174, 17.534361], [6.259896, 3.081875, 18.171292], [7.65204, 5.415254, 18.664128], [6.259896, -0.678744, 19.340542], [7.650221, 1.623612, 20.14041], [6.259896, 4.034153, 20.7344], [7.652367, 6.384394, 21.321983], [6.259896, 1.092769, 0.458583], [7.651305, 3.413421, 0.961919], [6.259896, 5.845697, 1.560647], [7.647699, 8.135275, 2.440909], [6.259896, 2.011677, 3.179555], [7.673088, 4.377965, 3.458221], [6.259896, 6.568505, 4.19655], [7.701817, 2.692096, 5.407666], [7.654396, 7.262019, 15.727795], [6.259896, 1.240405, 15.209815], [7.652146, 3.500208, 14.540454], [6.259896, 5.825823, 13.776768], [7.649732, -0.16453, 13.134291], [6.259896, 2.164813, 12.544379], [7.647804, 4.464087, 11.830345], [6.259896, 6.780076, 11.169089], [7.645273, 0.761536, 10.548517], [6.259896, 3.081154, 9.876746], [7.645197, 5.401987, 9.178351], [6.259896, 7.736579, 8.497814], [7.634099, 1.685477, 7.923692], [6.259896, 4.063569, 7.200636], [7.649886, 6.319639, 6.523431], [6.259896, 0.375567, 5.730871]]}, "relaxed_by_dft_angstrom": {"symbols": ["Pt", "Pt", "Pt", "Pt", "Pt", "Pt", "Pt", "Pt", "Pt", "Pt", "Pt", "Pt", "Pt", "Pt", "Pt", "Pt", "Pt", "Pt", "Pt", "Pt", "Pt", "Pt", "Pt", "Pt", "Pt", "Pt", "Pt", "Pt", "Pt", "Pt", "Pt", "Pt", "Pt", "Pt", "Pt", "Pt", "Pt", "Pt", "Pt", "Pt", "Pt", "Pt", "Pt", "Pt", "Pt", "Pt", "Pt", "Pt", "Pt", "Pt", "Pt", "Pt", "Pt", "Pt", "Pt", "Pt", "Pt", "Pt", "Pt", "Pt", "Pt", "Pt", "Pt", "Pt", "Pt", "Pt", "Pt", "Pt", "Pt", "Pt", "Pt", "Pt", "Pt", "Pt", "Pt", "Pt", "Pt", "Pt", "Pt", "Pt", "Pt", "Pt", "Pt", "Pt", "Pt", "Pt", "Pt", "Pt", "Pt", "Pt", "Pt", "Pt", "Pt", "Pt", "Pt", "Zr"], "cell": [[8.357578, 0.0, 0.0], [0.0, 8.357578, 0.0], [0.0, -0.835758, 21.700238]], "positions": [[0.687202, 4.955838, 16.368041], [2.081107, 0.802266, 17.53546], [0.689134, 3.081921, 18.179886], [2.081107, 5.419716, 18.671279], [0.686496, -0.673347, 19.333797], [2.081107, 1.631933, 20.142029], [0.688191, 4.03749, 20.743537], [2.081107, 6.377656, 21.318265], [0.690745, 1.0934, 0.423757], [2.081107, 3.433622, 0.984027], [0.690509, 5.842249, 1.582867], [2.081107, 8.127949, 2.404003], [0.701965, 2.029569, 3.084429], [2.081107, 4.39183, 3.549206], [0.689099, 6.670941, 4.221127], [2.081107, 2.557185, 5.410952], [2.081107, 7.262614, 15.739416], [0.688157, 1.241589, 15.212363], [2.081107, 3.504299, 14.55789], [0.681707, 5.832278, 13.786162], [2.081107, -0.170152, 13.152944], [0.684022, 2.160491, 12.568289], [2.081107, 4.469832, 11.87855], [0.684692, 6.77433, 11.176958], [2.081107, 0.74949, 10.594261], [0.691297, 3.07465, 9.946212], [2.081107, 5.373571, 9.220956], [0.686984, 7.701721, 8.59348], [2.081107, 1.665351, 8.000624], [0.71193, 4.00201, 7.28269], [2.081107, 6.276355, 6.553182], [0.655292, 0.260322, 5.999679], [3.475012, 4.955838, 16.368041], [4.869917, 0.8058, 17.528186], [3.473081, 3.081921, 18.179886], [4.868149, 5.418171, 18.671018], [3.475718, -0.673347, 19.333797], [4.868717, 1.625773, 20.14102], [3.474023, 4.03749, 20.743537], [4.866743, 6.383485, 21.318467], [3.471469, 1.0934, 0.423757], [4.868949, 3.413278, 0.973741], [3.471705, 5.842249, 1.582867], [4.869802, 8.137535, 2.424931], [3.460249, 2.029569, 3.084429], [4.853302, 4.387035, 3.473136], [3.473115, 6.670941, 4.221127], [4.810905, 2.686879, 5.400538], [4.866563, 7.261802, 15.733598], [3.474057, 1.241589, 15.212363], [4.867881, 3.50081, 14.545822], [3.480507, 5.832278, 13.786162], [4.86907, -0.167772, 13.132351], [3.478192, 2.160491, 12.568289], [4.873203, 4.463874, 11.836421], [3.477523, 6.77433, 11.176958], [4.877235, 0.756059, 10.539675], [3.470917, 3.07465, 9.946212], [4.876085, 5.400178, 9.18412], [3.47523, 7.701721, 8.59348], [4.883015, 1.690784, 7.924336], [3.450284, 4.00201, 7.28269], [4.86757, 6.311524, 6.528484], [3.506922, 0.260322, 5.999679], [6.259896, 4.952902, 16.357753], [7.649875, 0.8058, 17.528186], [6.259896, 3.087103, 18.17667], [7.651643, 5.418171, 18.671018], [6.259896, -0.672642, 19.332639], [7.651075, 1.625773, 20.14102], [6.259896, 4.027708, 20.737273], [7.653049, 6.383485, 21.318467], [6.259896, 1.093953, 0.443332], [7.650843, 3.413278, 0.973741], [6.259896, 5.842967, 1.551863], [7.649991, 8.137535, 2.424931], [6.259896, 2.009826, 3.17218], [7.66649, 4.387035, 3.473136], [6.259896, 6.583618, 4.186559], [7.708887, 2.686879, 5.400538], [7.653229, 7.261802, 15.733598], [6.259896, 1.234605, 15.198791], [7.651911, 3.50081, 14.545822], [6.259896, 5.826346, 13.782106], [7.650722, -0.167772, 13.132351], [6.259896, 2.162085, 12.542719], [7.646589, 4.463874, 11.836421], [6.259896, 6.779896, 11.165904], [7.642557, 0.756059, 10.539675], [6.259896, 3.084465, 9.880563], [7.643707, 5.400178, 9.18412], [6.259896, 7.731916, 8.475751], [7.636778, 1.690784, 7.924336], [6.259896, 4.064191, 7.197254], [7.652222, 6.311524, 6.528484], [6.259896, 0.381644, 5.725103]]}}, {"cell": "Σ9(221) tilt boundary with one Zr", "site": "in place of one Pt, 0.0 Å from site 5, with like sites only 2.76 Å apart, 12 neighbours at 2.76–2.88 Å and the next at 3.80", "energy_from_the_grain_eV": -0.11, "k_mesh": [4, 4, 2], "energy_eV": -1195188.6555370514, "stress_GPa": [[2.5731, -0.0, -0.0], [-0.0, 1.292, 0.2329], [-0.0, 0.2329, -1.7013]], "total_site_moment_bohr_magnetons": 0.0, "start_made_by": "relaxation in the learned potential PET-OMat", "start_angstrom": {"symbols": ["Pt", "Pt", "Pt", "Pt", "Pt", "Pt", "Pt", "Pt", "Pt", "Pt", "Pt", "Pt", "Pt", "Pt", "Pt", "Pt", "Pt", "Pt", "Pt", "Pt", "Pt", "Pt", "Pt", "Pt", "Pt", "Pt", "Pt", "Pt", "Pt", "Pt", "Pt", "Pt", "Pt", "Pt", "Pt", "Pt", "Pt", "Pt", "Pt", "Pt", "Zr", "Pt", "Pt", "Pt", "Pt", "Pt", "Pt", "Pt", "Pt", "Pt", "Pt", "Pt", "Pt", "Pt", "Pt", "Pt", "Pt", "Pt", "Pt", "Pt", "Pt", "Pt", "Pt", "Pt", "Pt", "Pt", "Pt", "Pt", "Pt", "Pt", "Pt", "Pt", "Pt", "Pt", "Pt", "Pt", "Pt", "Pt", "Pt", "Pt", "Pt", "Pt", "Pt", "Pt", "Pt", "Pt", "Pt", "Pt", "Pt", "Pt", "Pt", "Pt", "Pt", "Pt", "Pt", "Pt"], "cell": [[8.357578, 0.0, 0.0], [0.0, 8.357578, 0.0], [0.0, -0.835758, 21.700238]], "positions": [[0.693147, 5.013466, 16.356659], [2.081361, 0.79642, 17.539505], [0.661869, 3.086381, 18.110217], [2.074352, 5.388521, 18.691111], [0.69357, -0.693519, 19.344992], [2.081788, 1.647641, 20.116475], [0.669357, 3.977696, 20.7425], [2.072439, 6.349374, 21.333351], [0.718439, 1.088763, 0.404228], [2.083608, 3.431217, 0.978724], [0.677004, 5.871032, 1.606324], [2.081763, 8.178227, 2.412418], [0.692634, 2.07101, 3.063116], [2.077967, 4.413261, 3.56356], [0.665464, 6.638256, 4.243378], [2.071431, 2.535673, 5.383325], [2.083293, 7.291899, 15.709431], [0.686693, 1.27597, 15.222388], [2.082793, 3.530961, 14.552127], [0.68934, 5.841562, 13.754196], [2.081075, -0.15998, 13.131756], [0.688922, 2.173938, 12.579168], [2.081748, 4.455689, 11.828769], [0.688875, 6.768377, 11.155577], [2.081538, 0.769382, 10.585308], [0.688868, 3.073005, 9.907461], [2.082471, 5.361361, 9.16614], [0.69202, 7.706386, 8.611379], [2.081074, 1.693274, 7.972068], [0.686489, 4.014249, 7.194056], [2.086848, 6.27261, 6.533136], [0.689781, 0.240045, 6.003603], [3.474037, 5.002219, 16.365789], [4.866712, 0.79642, 17.539505], [3.474037, 3.087941, 18.15197], [4.873722, 5.388521, 18.691111], [3.474037, -0.680517, 19.362574], [4.866286, 1.647641, 20.116475], [3.474037, 4.028057, 20.750675], [4.875635, 6.349374, 21.333351], [3.474037, 1.0944, 0.367776], [4.864466, 3.431217, 0.978724], [3.474037, 5.842602, 1.605993], [4.866311, 8.178227, 2.412418], [3.474037, 2.126426, 3.038532], [4.870107, 4.413261, 3.56356], [3.474037, 6.71067, 4.2022], [4.876643, 2.535673, 5.383325], [4.864781, 7.291899, 15.709431], [3.474037, 1.269531, 15.221983], [4.865281, 3.530961, 14.552127], [3.474037, 5.839816, 13.758443], [4.866998, -0.15998, 13.131756], [3.474037, 2.172551, 12.577852], [4.866326, 4.455689, 11.828769], [3.474037, 6.767289, 11.153568], [4.866536, 0.769382, 10.585308], [3.474037, 3.074122, 9.905202], [4.865602, 5.361361, 9.16614], [3.474037, 7.699214, 8.606096], [4.867, 1.693274, 7.972068], [3.474037, 4.003867, 7.182568], [4.861226, 6.27261, 6.533136], [3.474037, 0.247869, 6.009211], [6.254927, 5.013466, 16.356659], [7.652826, 0.774715, 17.536805], [6.286205, 3.086381, 18.110217], [7.652826, 5.397923, 18.685757], [6.254504, -0.693519, 19.344992], [7.652826, 1.594202, 20.120204], [6.278717, 3.977696, 20.7425], [7.652826, 6.360438, 21.329624], [6.229635, 1.088763, 0.404228], [7.652826, 3.412754, 0.97564], [6.27107, 5.871032, 1.606324], [7.652826, 8.176637, 2.421666], [6.25544, 2.07101, 3.063116], [7.652826, 4.390611, 3.537216], [6.28261, 6.638256, 4.243378], [7.652826, 2.545071, 5.380924], [7.652826, 7.288856, 15.698704], [6.261381, 1.27597, 15.222388], [7.652826, 3.535822, 14.551625], [6.258734, 5.841562, 13.754196], [7.652826, -0.157233, 13.129606], [6.259151, 2.173938, 12.579168], [7.652826, 4.455811, 11.829534], [6.259199, 6.768377, 11.155577], [7.652826, 0.771228, 10.587257], [6.259206, 3.073005, 9.907461], [7.652826, 5.362501, 9.176862], [6.256054, 7.706386, 8.611379], [7.652826, 1.69482, 7.971022], [6.261585, 4.014249, 7.194056], [7.652826, 6.290909, 6.571953], [6.258293, 0.240045, 6.003603]]}, "relaxed_by_dft_angstrom": {"symbols": ["Pt", "Pt", "Pt", "Pt", "Pt", "Pt", "Pt", "Pt", "Pt", "Pt", "Pt", "Pt", "Pt", "Pt", "Pt", "Pt", "Pt", "Pt", "Pt", "Pt", "Pt", "Pt", "Pt", "Pt", "Pt", "Pt", "Pt", "Pt", "Pt", "Pt", "Pt", "Pt", "Pt", "Pt", "Pt", "Pt", "Pt", "Pt", "Pt", "Pt", "Zr", "Pt", "Pt", "Pt", "Pt", "Pt", "Pt", "Pt", "Pt", "Pt", "Pt", "Pt", "Pt", "Pt", "Pt", "Pt", "Pt", "Pt", "Pt", "Pt", "Pt", "Pt", "Pt", "Pt", "Pt", "Pt", "Pt", "Pt", "Pt", "Pt", "Pt", "Pt", "Pt", "Pt", "Pt", "Pt", "Pt", "Pt", "Pt", "Pt", "Pt", "Pt", "Pt", "Pt", "Pt", "Pt", "Pt", "Pt", "Pt", "Pt", "Pt", "Pt", "Pt", "Pt", "Pt", "Pt"], "cell": [[8.357578, 0.0, 0.0], [0.0, 8.357578, 0.0], [0.0, -0.835758, 21.700238]], "positions": [[0.695628, 5.009407, 16.358724], [2.079707, 0.799026, 17.536014], [0.664692, 3.08835, 18.115706], [2.073938, 5.396022, 18.697456], [0.686847, -0.691557, 19.337739], [2.083706, 1.645327, 20.117264], [0.670107, 3.97535, 20.742391], [2.070456, 6.354905, 21.333218], [0.713409, 1.09003, 0.410238], [2.082686, 3.436587, 0.978384], [0.678465, 5.866344, 1.60196], [2.080264, 8.177614, 2.420298], [0.687068, 2.070279, 3.064157], [2.073698, 4.411974, 3.55902], [0.666547, 6.639687, 4.243323], [2.075265, 2.531265, 5.376494], [2.084286, 7.288582, 15.711886], [0.687661, 1.272358, 15.220575], [2.082303, 3.527834, 14.55233], [0.689818, 5.839949, 13.758149], [2.081402, -0.160333, 13.133128], [0.689247, 2.173173, 12.575507], [2.081336, 4.456095, 11.829534], [0.688551, 6.770784, 11.159943], [2.082141, 0.769636, 10.580514], [0.688892, 3.074636, 9.905564], [2.081383, 5.364083, 9.168259], [0.691982, 7.707174, 8.610687], [2.082417, 1.696237, 7.969329], [0.687043, 4.01136, 7.191377], [2.084755, 6.269731, 6.534921], [0.689565, 0.238915, 6.003484], [3.474037, 4.995676, 16.368769], [4.868367, 0.799026, 17.536014], [3.474037, 3.09037, 18.157423], [4.874136, 5.396022, 18.697456], [3.474037, -0.674108, 19.359479], [4.864368, 1.645327, 20.117264], [3.474037, 4.034624, 20.753896], [4.877618, 6.354905, 21.333218], [3.474037, 1.094724, 0.379454], [4.865388, 3.436587, 0.978384], [3.474037, 5.851771, 1.60658], [4.86781, 8.177614, 2.420298], [3.474037, 2.13606, 3.028314], [4.874375, 4.411974, 3.55902], [3.474037, 6.695789, 4.208784], [4.872809, 2.531265, 5.376494], [4.863788, 7.288582, 15.711886], [3.474037, 1.266817, 15.220824], [4.865771, 3.527834, 14.55233], [3.474037, 5.837533, 13.761285], [4.866672, -0.160333, 13.133128], [3.474037, 2.171148, 12.5755], [4.866738, 4.456095, 11.829534], [3.474037, 6.76908, 11.155996], [4.865933, 0.769636, 10.580514], [3.474037, 3.077305, 9.9042], [4.866691, 5.364083, 9.168259], [3.474037, 7.7003, 8.602787], [4.865657, 1.696237, 7.969329], [3.474037, 4.006982, 7.181836], [4.863319, 6.269731, 6.534921], [3.474037, 0.244521, 6.008665], [6.252446, 5.009407, 16.358724], [7.652826, 0.777073, 17.529122], [6.283382, 3.08835, 18.115706], [7.652826, 5.403242, 18.680159], [6.261227, -0.691557, 19.337739], [7.652826, 1.587683, 20.116116], [6.277967, 3.97535, 20.742391], [7.652826, 6.357384, 21.324766], [6.234665, 1.09003, 0.410238], [7.652826, 3.414704, 0.973801], [6.269609, 5.866344, 1.60196], [7.652826, 8.167041, 2.42474], [6.261006, 2.070279, 3.064157], [7.652826, 4.393293, 3.535729], [6.281527, 6.639687, 4.243323], [7.652826, 2.547932, 5.376626], [7.652826, 7.284154, 15.701162], [6.260413, 1.272358, 15.220575], [7.652826, 3.531447, 14.552883], [6.258256, 5.839949, 13.758149], [7.652826, -0.156652, 13.131863], [6.258826, 2.173173, 12.575507], [7.652826, 4.455956, 11.830511], [6.259522, 6.770784, 11.159943], [7.652826, 0.772275, 10.584125], [6.259182, 3.074636, 9.905564], [7.652826, 5.365275, 9.179862], [6.256092, 7.707174, 8.610687], [7.652826, 1.695087, 7.968617], [6.261031, 4.01136, 7.191377], [7.652826, 6.289284, 6.578704], [6.258509, 0.238915, 6.003484]]}}, {"cell": "clean Σ5(100) twist boundary", "k_mesh": [4, 4, 2], "energy_eV": -1253672.4821451278, "stress_GPa": [[2.4129, -0.0, 0.0], [-0.0, 2.4129, -0.0], [0.0, -0.0, -0.9947]], "total_site_moment_bohr_magnetons": 0.0, "start_made_by": "relaxation in the learned potential PET-OMat", "start_angstrom": {"symbols": ["Pt", "Pt", "Pt", "Pt", "Pt", "Pt", "Pt", "Pt", "Pt", "Pt", "Pt", "Pt", "Pt", "Pt", "Pt", "Pt", "Pt", "Pt", "Pt", "Pt", "Pt", "Pt", "Pt", "Pt", "Pt", "Pt", "Pt", "Pt", "Pt", "Pt", "Pt", "Pt", "Pt", "Pt", "Pt", "Pt", "Pt", "Pt", "Pt", "Pt", "Pt", "Pt", "Pt", "Pt", "Pt", "Pt", "Pt", "Pt", "Pt", "Pt", "Pt", "Pt", "Pt", "Pt", "Pt", "Pt", "Pt", "Pt", "Pt", "Pt", "Pt", "Pt", "Pt", "Pt", "Pt", "Pt", "Pt", "Pt", "Pt", "Pt", "Pt", "Pt", "Pt", "Pt", "Pt", "Pt", "Pt", "Pt", "Pt", "Pt", "Pt", "Pt", "Pt", "Pt", "Pt", "Pt", "Pt", "Pt", "Pt", "Pt", "Pt", "Pt", "Pt", "Pt", "Pt", "Pt", "Pt", "Pt", "Pt", "Pt"], "cell": [[8.357578, -2.785859, 0.0], [2.785859, 8.357578, 0.0], [0.0, 0.0, 20.254744]], "positions": [[8.416863, 2.806473, 16.38125], [2.733292, 2.79215, 16.38125], [2.79638, 5.529245, 16.38125], [5.575078, 2.799312, 16.063227], [8.353775, 0.069378, 16.38125], [9.761777, 4.234107, 18.28281], [4.224013, 4.184331, 18.28281], [6.926142, 1.414292, 18.28281], [1.388378, 1.364517, 18.28281], [1.396289, 4.192241, 18.35527], [8.360937, -2.772407, 0.010568], [8.36079, -0.001973, 0.010568], [8.345511, 2.799459, 0.010568], [2.804644, 2.799164, 0.010568], [2.789365, 5.600597, 0.010568], [1.388378, 1.364517, 1.993071], [9.753866, 1.406382, 1.92061], [9.761777, 4.234107, 1.993071], [4.224013, 4.184331, 1.993071], [6.926142, 1.414292, 1.993071], [2.733292, 2.79215, 3.894631], [2.79638, 5.529245, 3.894631], [8.360937, -2.772407, 4.212654], [8.353775, 0.069378, 3.894631], [8.416863, 2.806473, 3.894631], [3.107089, 6.461373, 14.022003], [8.043066, -0.862749, 14.022003], [7.484735, 3.117183, 14.022003], [9.753866, 1.406382, 14.340026], [3.66542, 2.481441, 14.022003], [7.842003, 1.109005, 12.120443], [1.693665, 2.280378, 12.120443], [9.45649, 3.318245, 12.120443], [3.308152, 4.489618, 12.120443], [8.360937, -2.772407, 12.047982], [9.753866, 1.406382, 10.13794], [3.612547, 2.529863, 10.13794], [3.058666, 6.4085, 10.13794], [8.091489, -0.809877, 10.13794], [7.537608, 3.06876, 10.13794], [3.308152, 4.489618, 8.155438], [5.575078, 2.799312, 8.227898], [7.842003, 1.109005, 8.155438], [1.693665, 2.280378, 8.155438], [9.45649, 3.318245, 8.155438], [8.043066, -0.862749, 6.253878], [7.484735, 3.117183, 6.253878], [9.753866, 1.406382, 5.935855], [3.66542, 2.481441, 6.253878], [3.107089, 6.461373, 6.253878], [2.845144, 0.020614, 16.38125], [8.305011, 5.578009, 16.38125], [5.582239, -0.042474, 16.38125], [8.360937, -2.772407, 16.063227], [5.567916, 5.641097, 16.38125], [4.190058, 1.448247, 18.28281], [7.009873, -1.387388, 18.28281], [4.140283, 6.986011, 18.28281], [6.960097, 4.150376, 18.28281], [4.182148, -1.379477, 18.35527], [5.575078, 2.799312, 0.010568], [5.57493, 5.569745, 0.010568], [2.773793, 0.0136, 0.010568], [8.376362, 5.585024, 0.010568], [5.575225, 0.028878, 0.010568], [6.960097, 4.150376, 1.993071], [4.182148, -1.379477, 1.92061], [4.190058, 1.448247, 1.993071], [7.009873, -1.387388, 1.993071], [4.140283, 6.986011, 1.993071], [8.305011, 5.578009, 3.894631], [5.582239, -0.042474, 3.894631], [5.575078, 2.799312, 4.212654], [5.567916, 5.641097, 3.894631], [2.845144, 0.020614, 3.894631], [5.892948, 0.889654, 14.022003], [5.257207, 4.708969, 14.022003], [1.913017, 0.331323, 14.022003], [4.182148, -1.379477, 14.340026], [9.237138, 5.2673, 14.022003], [5.056144, 6.680724, 12.120443], [7.265384, 5.066238, 12.120443], [3.884771, 0.532386, 12.120443], [6.094011, -1.0821, 12.120443], [5.575078, 2.799312, 12.047982], [4.182148, -1.379477, 10.13794], [9.184266, 5.315723, 10.13794], [5.844526, 0.836781, 10.13794], [5.305629, 4.761842, 10.13794], [1.965889, 0.282901, 10.13794], [6.094011, -1.0821, 8.155438], [8.360937, -2.772407, 8.227898], [5.056144, 6.680724, 8.155438], [7.265384, 5.066238, 8.155438], [3.884771, 0.532386, 8.155438], [5.257207, 4.708969, 6.253878], [1.913017, 0.331323, 6.253878], [4.182148, -1.379477, 5.935855], [9.237138, 5.2673, 6.253878], [5.892948, 0.889654, 6.253878]]}, "relaxed_by_dft_angstrom": {"symbols": ["Pt", "Pt", "Pt", "Pt", "Pt", "Pt", "Pt", "Pt", "Pt", "Pt", "Pt", "Pt", "Pt", "Pt", "Pt", "Pt", "Pt", "Pt", "Pt", "Pt", "Pt", "Pt", "Pt", "Pt", "Pt", "Pt", "Pt", "Pt", "Pt", "Pt", "Pt", "Pt", "Pt", "Pt", "Pt", "Pt", "Pt", "Pt", "Pt", "Pt", "Pt", "Pt", "Pt", "Pt", "Pt", "Pt", "Pt", "Pt", "Pt", "Pt", "Pt", "Pt", "Pt", "Pt", "Pt", "Pt", "Pt", "Pt", "Pt", "Pt", "Pt", "Pt", "Pt", "Pt", "Pt", "Pt", "Pt", "Pt", "Pt", "Pt", "Pt", "Pt", "Pt", "Pt", "Pt", "Pt", "Pt", "Pt", "Pt", "Pt", "Pt", "Pt", "Pt", "Pt", "Pt", "Pt", "Pt", "Pt", "Pt", "Pt", "Pt", "Pt", "Pt", "Pt", "Pt", "Pt", "Pt", "Pt", "Pt", "Pt"], "cell": [[8.357578, -2.785859, 0.0], [2.785859, 8.357578, 0.0], [0.0, 0.0, 20.254744]], "positions": [[8.420555, 2.809846, 16.383291], [2.7296, 2.788777, 16.383291], [2.799753, 5.525553, 16.383291], [5.575078, 2.799312, 16.02925], [8.350402, 0.07307, 16.383291], [9.752574, 4.247241, 18.284519], [4.237148, 4.193533, 18.284519], [6.913007, 1.40509, 18.284519], [1.397581, 1.351382, 18.284519], [1.396289, 4.192241, 18.360767], [8.360937, -2.772407, 0.010568], [8.372102, -0.00792, 0.010568], [8.339564, 2.788147, 0.010568], [2.810591, 2.810477, 0.010568], [2.778053, 5.606543, 0.010568], [1.397581, 1.351382, 1.991362], [9.753867, 1.406382, 1.915114], [9.752574, 4.247241, 1.991362], [4.237148, 4.193533, 1.991362], [6.913007, 1.40509, 1.991362], [2.7296, 2.788777, 3.892589], [2.799753, 5.525553, 3.892589], [8.360937, -2.772407, 4.246631], [8.350402, 0.07307, 3.892589], [8.420555, 2.809846, 3.892589], [3.112002, 6.462302, 14.019961], [8.038153, -0.863679, 14.019961], [7.483805, 3.122096, 14.019961], [9.753867, 1.406382, 14.374003], [3.66635, 2.476527, 14.019961], [7.84699, 1.093762, 12.118734], [1.708908, 2.285364, 12.118734], [9.441247, 3.313259, 12.118734], [3.303165, 4.504861, 12.118734], [8.360937, -2.772407, 12.042486], [9.753867, 1.406382, 10.13794], [3.614577, 2.542481, 10.13794], [3.046048, 6.41053, 10.13794], [8.104107, -0.811906, 10.13794], [7.535578, 3.056142, 10.13794], [3.303165, 4.504861, 8.157147], [5.575078, 2.799312, 8.233395], [7.84699, 1.093762, 8.157147], [1.708908, 2.285364, 8.157147], [9.441247, 3.313259, 8.157147], [8.038153, -0.863679, 6.255919], [7.483805, 3.122096, 6.255919], [9.753867, 1.406382, 5.901878], [3.66635, 2.476527, 6.255919], [3.112002, 6.462302, 6.255919], [2.848836, 0.023987, 16.383291], [8.301319, 5.574636, 16.383291], [5.585612, -0.046166, 16.383291], [8.360937, -2.772407, 16.02925], [5.564543, 5.644789, 16.383291], [4.180856, 1.461382, 18.284519], [7.023007, -1.378185, 18.284519], [4.127148, 6.976808, 18.284519], [6.969299, 4.137241, 18.284519], [4.182148, -1.379477, 18.360767], [5.575078, 2.799312, 0.010568], [5.586243, 5.563799, 0.010568], [2.767846, 0.002287, 0.010568], [8.382309, 5.596336, 0.010568], [5.563913, 0.034825, 0.010568], [6.969299, 4.137241, 1.991362], [4.182148, -1.379477, 1.915114], [4.180856, 1.461382, 1.991362], [7.023007, -1.378185, 1.991362], [4.127148, 6.976808, 1.991362], [8.301319, 5.574636, 3.892589], [5.585612, -0.046166, 3.892589], [5.575078, 2.799312, 4.246631], [5.564543, 5.644789, 3.892589], [2.848836, 0.023987, 3.892589], [5.897862, 0.890584, 14.019961], [5.252293, 4.70804, 14.019961], [1.912087, 0.336237, 14.019961], [4.182148, -1.379477, 14.374003], [9.238068, 5.262387, 14.019961], [5.06113, 6.665481, 12.118734], [7.280627, 5.071224, 12.118734], [3.869528, 0.5274, 12.118734], [6.089025, -1.066858, 12.118734], [5.575078, 2.799312, 12.042486], [4.182148, -1.379477, 10.13794], [9.186296, 5.328341, 10.13794], [5.831908, 0.838811, 10.13794], [5.318247, 4.759812, 10.13794], [1.963859, 0.270283, 10.13794], [6.089025, -1.066858, 8.157147], [8.360937, -2.772407, 8.233395], [5.06113, 6.665481, 8.157147], [7.280627, 5.071224, 8.157147], [3.869528, 0.5274, 8.157147], [5.252293, 4.70804, 6.255919], [1.912087, 0.336237, 6.255919], [4.182148, -1.379477, 5.901878], [9.238068, 5.262387, 6.255919], [5.897862, 0.890584, 6.255919]]}}, {"cell": "Σ5(100) twist boundary with one Zr", "site": "in place of one Pt, 0.1 Å from site 3, with like sites only 2.73 Å apart, 12 neighbours at 2.72–2.91 Å and the next at 3.87", "energy_from_the_grain_eV": -0.157, "k_mesh": [4, 4, 2], "energy_eV": -1245335.3580045938, "stress_GPa": [[1.7098, -0.0527, -0.2181], [-0.0527, 1.703, -0.0517], [-0.2181, -0.0517, -1.5575]], "total_site_moment_bohr_magnetons": 0.0, "start_made_by": "relaxation in the learned potential PET-OMat", "start_angstrom": {"symbols": ["Pt", "Pt", "Pt", "Pt", "Pt", "Pt", "Pt", "Pt", "Pt", "Pt", "Pt", "Pt", "Pt", "Pt", "Pt", "Pt", "Pt", "Pt", "Pt", "Pt", "Pt", "Pt", "Pt", "Pt", "Pt", "Pt", "Pt", "Pt", "Pt", "Pt", "Pt", "Pt", "Pt", "Pt", "Pt", "Pt", "Pt", "Pt", "Pt", "Pt", "Pt", "Pt", "Pt", "Pt", "Pt", "Pt", "Pt", "Pt", "Pt", "Pt", "Pt", "Pt", "Pt", "Pt", "Pt", "Pt", "Pt", "Pt", "Pt", "Pt", "Pt", "Pt", "Pt", "Pt", "Pt", "Pt", "Pt", "Pt", "Zr", "Pt", "Pt", "Pt", "Pt", "Pt", "Pt", "Pt", "Pt", "Pt", "Pt", "Pt", "Pt", "Pt", "Pt", "Pt", "Pt", "Pt", "Pt", "Pt", "Pt", "Pt", "Pt", "Pt", "Pt", "Pt", "Pt", "Pt", "Pt", "Pt", "Pt", "Pt"], "cell": [[8.357578, -2.785859, 0.0], [2.785859, 8.357578, 0.0], [0.0, 0.0, 20.254744]], "positions": [[8.400125, 2.804826, 16.389759], [2.690027, 2.800388, 16.358242], [2.780865, 5.541826, 16.366675], [5.552495, 2.790747, 16.019686], [8.320467, 0.075883, 16.39243], [9.723478, 4.248811, 18.294107], [4.207007, 4.193294, 18.270801], [6.887558, 1.391088, 18.29904], [1.361971, 1.352421, 18.290737], [1.39143, 4.210207, 18.345061], [8.306642, -2.774266, 0.024839], [8.334039, -0.026276, 0.02067], [8.307236, 2.784894, 0.01172], [2.773892, 2.801508, 0.006855], [2.740213, 5.60436, 0.008396], [1.334896, 1.340086, 1.993871], [9.726082, 1.36893, 1.915895], [9.68391, 4.244504, 1.997438], [4.195003, 4.19596, 1.989983], [6.905309, 1.397102, 1.986532], [2.704669, 2.787424, 3.904531], [2.749585, 5.526186, 3.900772], [8.332005, -2.754779, 4.219695], [8.322491, 0.091808, 3.911857], [8.389574, 2.792753, 3.884602], [3.14579, 6.472798, 14.018811], [8.063486, -0.863635, 14.024109], [7.50249, 3.128803, 14.019131], [9.759012, 1.414623, 14.372899], [3.689416, 2.476702, 14.019393], [7.876662, 1.095241, 12.122666], [1.740266, 2.287151, 12.123028], [9.473128, 3.315128, 12.128346], [3.333369, 4.507313, 12.122999], [8.387873, -2.769775, 12.048004], [9.793903, 1.407697, 10.149645], [3.656644, 2.540835, 10.148119], [3.083769, 6.414997, 10.150332], [8.140674, -0.810519, 10.145407], [7.576222, 3.060434, 10.145184], [3.355437, 4.501367, 8.181381], [5.61857, 2.803448, 8.239853], [7.897856, 1.100871, 8.172929], [1.757894, 2.284568, 8.171068], [9.489457, 3.322248, 8.169688], [8.096225, -0.856642, 6.272336], [7.529982, 3.137015, 6.267265], [9.81738, 1.435285, 5.964953], [3.706616, 2.481815, 6.253145], [3.156014, 6.459113, 6.265327], [2.827786, 0.022426, 16.390601], [8.286791, 5.570832, 16.385098], [5.559224, -0.043069, 16.387251], [8.354746, -2.770511, 16.038773], [5.551114, 5.643124, 16.365127], [4.140073, 1.478541, 18.265189], [6.989223, -1.383499, 18.293761], [4.114712, 6.96232, 18.272228], [6.922288, 4.118687, 18.264043], [4.160983, -1.377207, 18.363143], [5.546166, 2.799605, 0.008827], [5.550557, 5.571968, 0.007157], [2.732137, 0.008596, 0.010299], [8.338051, 5.601789, 0.017483], [5.544861, 0.027752, 0.028546], [6.923346, 4.181343, 1.990267], [4.137486, -1.350207, 1.924469], [4.173817, 1.476494, 1.986459], [6.943985, -1.392252, 2.057387], [4.055516, 6.972299, 1.98582], [8.231182, 5.560382, 3.934089], [5.491313, 0.006932, 3.909671], [5.574308, 2.822659, 4.24198], [5.495092, 5.671063, 3.89706], [2.781921, 0.035419, 3.878297], [5.925828, 0.887321, 14.026646], [5.279343, 4.705723, 14.00812], [1.936967, 0.344553, 14.017623], [4.19758, -1.378536, 14.370285], [9.259676, 5.266948, 14.029143], [5.094798, 6.671813, 12.119144], [7.314631, 5.07443, 12.117918], [3.905579, 0.529718, 12.120548], [6.120402, -1.064509, 12.124183], [5.607051, 2.797745, 12.044796], [4.22239, -1.37409, 10.140531], [9.223073, 5.331895, 10.14353], [5.874131, 0.840821, 10.141082], [5.358014, 4.763173, 10.145561], [2.002336, 0.27412, 10.144823], [6.131163, -1.061288, 8.158288], [8.398516, -2.76869, 8.244791], [5.098661, 6.671583, 8.169724], [7.323442, 5.07807, 8.164587], [3.918869, 0.533722, 8.160962], [5.298558, 4.714745, 6.269484], [1.944603, 0.336019, 6.275556], [4.197774, -1.361313, 5.919663], [9.287235, 5.276152, 6.263138], [5.964075, 0.904517, 6.271161]]}, "relaxed_by_dft_angstrom": {"symbols": ["Pt", "Pt", "Pt", "Pt", "Pt", "Pt", "Pt", "Pt", "Pt", "Pt", "Pt", "Pt", "Pt", "Pt", "Pt", "Pt", "Pt", "Pt", "Pt", "Pt", "Pt", "Pt", "Pt", "Pt", "Pt", "Pt", "Pt", "Pt", "Pt", "Pt", "Pt", "Pt", "Pt", "Pt", "Pt", "Pt", "Pt", "Pt", "Pt", "Pt", "Pt", "Pt", "Pt", "Pt", "Pt", "Pt", "Pt", "Pt", "Pt", "Pt", "Pt", "Pt", "Pt", "Pt", "Pt", "Pt", "Pt", "Pt", "Pt", "Pt", "Pt", "Pt", "Pt", "Pt", "Pt", "Pt", "Pt", "Pt", "Zr", "Pt", "Pt", "Pt", "Pt", "Pt", "Pt", "Pt", "Pt", "Pt", "Pt", "Pt", "Pt", "Pt", "Pt", "Pt", "Pt", "Pt", "Pt", "Pt", "Pt", "Pt", "Pt", "Pt", "Pt", "Pt", "Pt", "Pt", "Pt", "Pt", "Pt", "Pt"], "cell": [[8.357578, -2.785859, 0.0], [2.785859, 8.357578, 0.0], [0.0, 0.0, 20.254744]], "positions": [[8.409583, 2.807388, 16.382963], [2.697408, 2.798351, 16.362547], [2.787008, 5.539135, 16.361888], [5.559923, 2.792001, 16.026148], [8.325637, 0.078101, 16.387651], [9.73266, 4.245677, 18.288633], [4.211901, 4.190214, 18.268973], [6.900977, 1.391318, 18.301375], [1.363325, 1.356218, 18.289889], [1.397007, 4.20889, 18.342004], [8.308651, -2.773925, 0.023678], [8.339309, -0.026797, 0.022522], [8.318145, 2.782474, 0.010787], [2.782394, 2.799834, 0.008989], [2.749251, 5.602269, 0.005611], [1.336009, 1.341078, 1.999608], [9.742674, 1.368576, 1.919225], [9.69757, 4.230004, 1.99803], [4.204124, 4.193982, 1.991811], [6.919401, 1.396741, 1.987226], [2.718238, 2.785966, 3.906549], [2.766421, 5.523891, 3.900581], [8.340112, -2.761327, 4.230773], [8.331283, 0.083639, 3.90797], [8.399973, 2.781806, 3.885568], [3.137015, 6.47481, 14.017074], [8.059605, -0.862471, 14.023427], [7.492632, 3.126733, 14.021366], [9.751875, 1.41574, 14.363236], [3.682829, 2.479105, 14.01889], [7.870377, 1.096824, 12.122704], [1.733348, 2.286088, 12.123256], [9.467306, 3.316413, 12.128801], [3.330808, 4.506328, 12.122427], [8.383487, -2.771061, 12.048134], [9.790018, 1.409663, 10.152339], [3.651205, 2.536929, 10.146533], [3.079053, 6.416472, 10.149802], [8.133869, -0.809493, 10.146747], [7.568733, 3.062057, 10.143539], [3.347186, 4.501607, 8.185344], [5.612188, 2.801803, 8.237021], [7.8934, 1.109061, 8.174598], [1.746357, 2.284355, 8.172553], [9.483293, 3.328767, 8.169366], [8.092725, -0.842354, 6.274779], [7.525207, 3.142403, 6.261913], [9.813901, 1.438417, 5.969099], [3.698244, 2.484263, 6.259506], [3.136099, 6.461304, 6.26549], [2.830267, 0.022164, 16.389056], [8.291027, 5.575369, 16.385172], [5.563959, -0.039384, 16.392051], [8.358684, -2.766365, 16.039625], [5.556497, 5.642177, 16.366061], [4.152395, 1.476049, 18.268668], [6.989683, -1.387743, 18.288651], [4.118111, 6.964415, 18.268523], [6.927914, 4.121764, 18.261439], [4.162036, -1.37378, 18.363622], [5.555962, 2.800459, 0.011752], [5.552191, 5.570897, 0.005896], [2.734921, 0.012471, 0.009965], [8.339134, 5.593571, 0.015619], [5.556303, 0.025101, 0.033075], [6.930307, 4.178727, 1.992737], [4.136857, -1.350113, 1.920669], [4.182377, 1.479923, 1.991767], [6.940617, -1.406126, 2.065713], [4.069555, 6.968841, 1.987133], [8.242445, 5.556216, 3.930363], [5.49383, 0.004139, 3.905773], [5.587766, 2.820544, 4.244236], [5.509512, 5.663928, 3.901115], [2.794513, 0.029533, 3.876858], [5.919109, 0.885164, 14.028471], [5.273269, 4.708175, 14.009503], [1.931877, 0.344955, 14.020676], [4.192543, -1.376667, 14.369262], [9.249877, 5.269294, 14.02644], [5.08994, 6.675279, 12.119409], [7.303587, 5.073008, 12.116038], [3.902695, 0.530196, 12.122296], [6.115417, -1.067994, 12.123308], [5.603351, 2.796496, 12.045763], [4.214903, -1.372042, 10.138509], [9.215699, 5.331525, 10.143526], [5.869624, 0.839351, 10.14016], [5.34902, 4.762895, 10.14357], [1.996401, 0.275793, 10.144616], [6.127002, -1.05893, 8.158177], [8.393911, -2.767153, 8.244385], [5.089291, 6.677097, 8.164299], [7.309901, 5.079332, 8.165301], [3.911746, 0.532938, 8.155513], [5.284927, 4.715179, 6.270306], [1.929755, 0.341743, 6.263154], [4.181326, -1.359894, 5.923716], [9.270172, 5.291851, 6.269345], [5.958528, 0.907059, 6.264299]]}}, {"cell": "Σ5(100) twist boundary with one Zr", "site": "in place of one Pt, 0.0 Å from site 4, 12 neighbours at 2.76–2.77 Å and the next at 3.94", "energy_from_the_grain_eV": -0.064, "k_mesh": [4, 4, 2], "energy_eV": -1245335.2579449718, "stress_GPa": [[1.6816, -0.0, -0.0], [-0.0, 1.6816, 0.0], [-0.0, 0.0, -1.8416]], "total_site_moment_bohr_magnetons": 0.0, "start_made_by": "relaxation in the learned potential PET-OMat", "start_angstrom": {"symbols": ["Pt", "Pt", "Pt", "Pt", "Pt", "Pt", "Pt", "Pt", "Pt", "Pt", "Zr", "Pt", "Pt", "Pt", "Pt", "Pt", "Pt", "Pt", "Pt", "Pt", "Pt", "Pt", "Pt", "Pt", "Pt", "Pt", "Pt", "Pt", "Pt", "Pt", "Pt", "Pt", "Pt", "Pt", "Pt", "Pt", "Pt", "Pt", "Pt", "Pt", "Pt", "Pt", "Pt", "Pt", "Pt", "Pt", "Pt", "Pt", "Pt", "Pt", "Pt", "Pt", "Pt", "Pt", "Pt", "Pt", "Pt", "Pt", "Pt", "Pt", "Pt", "Pt", "Pt", "Pt", "Pt", "Pt", "Pt", "Pt", "Pt", "Pt", "Pt", "Pt", "Pt", "Pt", "Pt", "Pt", "Pt", "Pt", "Pt", "Pt", "Pt", "Pt", "Pt", "Pt", "Pt", "Pt", "Pt", "Pt", "Pt", "Pt", "Pt", "Pt", "Pt", "Pt", "Pt", "Pt", "Pt", "Pt", "Pt", "Pt"], "cell": [[8.357578, -2.785859, 0.0], [2.785859, 8.357578, 0.0], [0.0, 0.0, 20.254744]], "positions": [[8.385595, 2.775298, 16.364077], [2.765995, 2.830263, 16.364077], [2.795069, 5.541685, 16.388069], [5.575795, 2.80278, 16.014128], [8.35652, 0.063876, 16.388069], [9.745289, 4.258288, 18.281148], [4.23128, 4.198914, 18.287415], [6.92031, 1.406646, 18.287415], [1.406299, 1.347272, 18.281148], [1.397006, 4.19571, 18.361202], [8.361654, -2.768938, 0.015311], [8.402458, -0.006356, 0.015311], [8.337977, 2.833244, 0.015311], [2.813612, 2.772317, 0.015311], [2.749131, 5.611917, 0.015311], [1.406299, 1.347272, 2.004217], [9.754584, 1.409851, 1.924163], [9.745289, 4.258288, 2.004217], [4.23128, 4.198914, 1.99795], [6.92031, 1.406646, 1.99795], [2.765995, 2.830263, 3.921288], [2.795069, 5.541685, 3.897296], [8.361654, -2.768938, 4.228313], [8.35652, 0.063876, 3.897296], [8.385595, 2.775298, 3.921288], [3.108586, 6.467384, 14.022067], [8.043004, -0.861824, 14.022067], [7.482107, 3.141793, 14.002702], [9.754584, 1.409851, 14.375767], [3.669482, 2.463768, 14.002702], [7.854448, 1.098299, 12.115784], [1.708342, 2.284261, 12.120984], [9.443246, 3.321298, 12.120984], [3.297141, 4.507262, 12.115784], [8.361654, -2.768938, 12.046321], [9.754584, 1.409851, 10.142683], [3.61216, 2.54209, 10.142683], [3.04286, 6.415791, 10.142683], [8.10873, -0.81023, 10.142683], [7.53943, 3.06347, 10.142683], [3.297141, 4.507262, 8.169581], [5.575795, 2.80278, 8.25128], [7.854448, 1.098299, 8.169581], [1.708342, 2.284261, 8.164381], [9.443246, 3.321298, 8.164381], [8.043004, -0.861824, 6.263298], [7.482107, 3.141793, 6.282663], [9.754584, 1.409851, 5.909598], [3.669482, 2.463768, 6.282663], [3.108586, 6.467384, 6.263298], [2.83689, 0.022055, 16.388069], [8.314699, 5.583505, 16.388069], [5.548312, -0.00702, 16.364077], [8.361654, -2.768938, 16.057052], [5.603278, 5.61258, 16.364077], [4.179661, 1.458265, 18.287415], [7.031303, -1.366715, 18.281148], [4.120286, 6.972275, 18.281148], [6.971929, 4.147295, 18.287415], [4.182865, -1.376009, 18.361202], [5.575795, 2.80278, 0.015311], [5.545331, 5.564964, 0.015311], [2.766658, -0.023883, 0.015311], [8.384931, 5.629444, 0.015311], [5.606259, 0.040598, 0.015311], [6.971929, 4.147295, 1.99795], [4.182865, -1.376009, 1.924163], [4.179661, 1.458265, 1.99795], [7.031303, -1.366715, 2.004217], [4.120286, 6.972275, 2.004217], [8.314699, 5.583505, 3.897296], [5.548312, -0.00702, 3.921288], [5.575795, 2.80278, 4.271237], [5.603278, 5.61258, 3.921288], [2.83689, 0.022055, 3.897296], [5.914807, 0.896468, 14.002702], [5.236782, 4.709094, 14.002702], [1.911191, 0.335573, 14.022067], [4.182865, -1.376009, 14.375767], [9.240398, 5.269989, 14.022067], [5.057276, 6.670232, 12.120984], [7.280276, 5.081434, 12.115784], [3.871313, 0.524128, 12.115784], [6.094314, -1.064672, 12.120984], [5.575795, 2.80278, 12.034085], [4.182865, -1.376009, 10.142683], [9.188806, 5.335715, 10.142683], [5.836485, 0.839145, 10.142683], [5.315105, 4.766415, 10.142683], [1.962784, 0.269846, 10.142683], [6.094314, -1.064672, 8.164381], [8.361654, -2.768938, 8.239044], [5.057276, 6.670232, 8.164381], [7.280276, 5.081434, 8.169581], [3.871313, 0.524128, 8.169581], [5.236782, 4.709094, 6.282663], [1.911191, 0.335573, 6.263298], [4.182865, -1.376009, 5.909598], [9.240398, 5.269989, 6.263298], [5.914807, 0.896468, 6.282663]]}, "relaxed_by_dft_angstrom": {"symbols": ["Pt", "Pt", "Pt", "Pt", "Pt", "Pt", "Pt", "Pt", "Pt", "Pt", "Zr", "Pt", "Pt", "Pt", "Pt", "Pt", "Pt", "Pt", "Pt", "Pt", "Pt", "Pt", "Pt", "Pt", "Pt", "Pt", "Pt", "Pt", "Pt", "Pt", "Pt", "Pt", "Pt", "Pt", "Pt", "Pt", "Pt", "Pt", "Pt", "Pt", "Pt", "Pt", "Pt", "Pt", "Pt", "Pt", "Pt", "Pt", "Pt", "Pt", "Pt", "Pt", "Pt", "Pt", "Pt", "Pt", "Pt", "Pt", "Pt", "Pt", "Pt", "Pt", "Pt", "Pt", "Pt", "Pt", "Pt", "Pt", "Pt", "Pt", "Pt", "Pt", "Pt", "Pt", "Pt", "Pt", "Pt", "Pt", "Pt", "Pt", "Pt", "Pt", "Pt", "Pt", "Pt", "Pt", "Pt", "Pt", "Pt", "Pt", "Pt", "Pt", "Pt", "Pt", "Pt", "Pt", "Pt", "Pt", "Pt", "Pt"], "cell": [[8.357578, -2.785859, 0.0], [2.785859, 8.357578, 0.0], [0.0, 0.0, 20.254744]], "positions": [[8.380336, 2.775688, 16.368398], [2.771254, 2.829872, 16.368398], [2.791547, 5.543291, 16.3899], [5.575795, 2.80278, 16.018241], [8.360042, 0.062269, 16.3899], [9.748795, 4.257078, 18.280606], [4.227588, 4.197765, 18.288977], [6.924002, 1.407795, 18.288977], [1.402795, 1.348483, 18.280606], [1.397006, 4.19571, 18.365322], [8.361654, -2.768938, 0.015311], [8.405348, -0.008588, 0.015311], [8.329289, 2.830703, 0.015311], [2.8223, 2.774857, 0.015311], [2.746241, 5.614149, 0.015311], [1.402795, 1.348483, 2.004759], [9.754584, 1.409851, 1.920043], [9.748795, 4.257078, 2.004759], [4.227588, 4.197765, 1.996388], [6.924002, 1.407795, 1.996388], [2.771254, 2.829872, 3.916968], [2.791547, 5.543291, 3.895465], [8.361654, -2.768938, 4.245311], [8.360042, 0.062269, 3.895465], [8.380336, 2.775688, 3.916968], [3.104027, 6.463083, 14.021463], [8.047562, -0.857522, 14.021463], [7.484016, 3.142577, 14.005343], [9.754584, 1.409851, 14.373766], [3.667574, 2.462983, 14.005343], [7.854775, 1.100646, 12.116883], [1.707702, 2.282557, 12.120012], [9.443887, 3.323003, 12.120012], [3.296815, 4.504915, 12.116883], [8.361654, -2.768938, 12.046225], [9.754584, 1.409851, 10.142683], [3.61339, 2.540891, 10.142683], [3.044096, 6.41545, 10.142683], [8.107493, -0.80989, 10.142683], [7.538199, 3.064669, 10.142683], [3.296815, 4.504915, 8.168482], [5.575795, 2.80278, 8.247974], [7.854775, 1.100646, 8.168482], [1.707702, 2.282557, 8.165353], [9.443887, 3.323003, 8.165353], [8.047562, -0.857522, 6.263903], [7.484016, 3.142577, 6.280022], [9.754584, 1.409851, 5.911599], [3.667574, 2.462983, 6.280022], [3.104027, 6.463083, 6.263903], [2.835284, 0.018533, 16.3899], [8.316306, 5.587028, 16.3899], [5.548702, -0.001761, 16.368398], [8.361654, -2.768938, 16.040054], [5.602887, 5.607321, 16.368398], [4.18081, 1.454573, 18.288977], [7.030092, -1.37022, 18.280606], [4.121497, 6.97578, 18.280606], [6.97078, 4.150987, 18.288977], [4.182865, -1.376009, 18.365322], [5.575795, 2.80278, 0.015311], [5.547872, 5.556275, 0.015311], [2.764426, -0.026773, 0.015311], [8.387163, 5.632334, 0.015311], [5.603718, 0.049286, 0.015311], [6.97078, 4.150987, 1.996388], [4.182865, -1.376009, 1.920043], [4.18081, 1.454573, 1.996388], [7.030092, -1.37022, 2.004759], [4.121497, 6.97578, 2.004759], [8.316306, 5.587028, 3.895465], [5.548702, -0.001761, 3.916968], [5.575795, 2.80278, 4.267125], [5.602887, 5.607321, 3.916968], [2.835284, 0.018533, 3.895465], [5.915592, 0.894559, 14.005343], [5.235998, 4.711001, 14.005343], [1.915492, 0.331013, 14.021463], [4.182865, -1.376009, 14.373766], [9.236097, 5.274548, 14.021463], [5.055572, 6.670873, 12.120012], [7.277929, 5.08176, 12.116883], [3.87366, 0.5238, 12.116883], [6.096018, -1.065312, 12.120012], [5.575795, 2.80278, 12.037391], [4.182865, -1.376009, 10.142683], [9.188465, 5.334479, 10.142683], [5.837684, 0.840376, 10.142683], [5.313906, 4.765185, 10.142683], [1.963125, 0.271082, 10.142683], [6.096018, -1.065312, 8.165353], [8.361654, -2.768938, 8.23914], [5.055572, 6.670873, 8.165353], [7.277929, 5.08176, 8.168482], [3.87366, 0.5238, 8.168482], [5.235998, 4.711001, 6.280022], [1.915492, 0.331013, 6.263903], [4.182865, -1.376009, 5.911599], [9.236097, 5.274548, 6.263903], [5.915592, 0.894559, 6.280022]]}}, {"cell": "Σ5(100) twist boundary with one Zr", "site": "in place of one Pt, 0.1 Å from site 2, 12 neighbours at 2.85–2.89 Å and the next at 3.87", "energy_from_the_grain_eV": -0.009, "k_mesh": [4, 4, 2], "energy_eV": -1245335.202908978, "stress_GPa": [[1.7911, -0.0, -0.0], [-0.0, 1.7911, -0.0], [-0.0, -0.0, -1.8347]], "total_site_moment_bohr_magnetons": 0.0, "start_made_by": "relaxation in the learned potential PET-OMat", "start_angstrom": {"symbols": ["Pt", "Pt", "Pt", "Pt", "Pt", "Pt", "Pt", "Pt", "Pt", "Pt", "Pt", "Pt", "Pt", "Pt", "Pt", "Pt", "Pt", "Pt", "Pt", "Pt", "Pt", "Pt", "Pt", "Pt", "Pt", "Pt", "Pt", "Pt", "Pt", "Pt", "Pt", "Pt", "Pt", "Pt", "Pt", "Pt", "Pt", "Pt", "Pt", "Pt", "Pt", "Pt", "Pt", "Pt", "Pt", "Pt", "Pt", "Pt", "Pt", "Pt", "Pt", "Pt", "Pt", "Pt", "Pt", "Pt", "Pt", "Pt", "Pt", "Pt", "Pt", "Pt", "Pt", "Pt", "Pt", "Pt", "Pt", "Pt", "Pt", "Pt", "Pt", "Pt", "Zr", "Pt", "Pt", "Pt", "Pt", "Pt", "Pt", "Pt", "Pt", "Pt", "Pt", "Pt", "Pt", "Pt", "Pt", "Pt", "Pt", "Pt", "Pt", "Pt", "Pt", "Pt", "Pt", "Pt", "Pt", "Pt", "Pt", "Pt"], "cell": [[8.357578, -2.785859, 0.0], [2.785859, 8.357578, 0.0], [0.0, 0.0, 20.254744]], "positions": [[8.414229, 2.817301, 16.385981], [2.737361, 2.788259, 16.385981], [2.793622, 5.522439, 16.383242], [5.575795, 2.80278, 16.038857], [8.357968, 0.083122, 16.383242], [9.742351, 4.263193, 18.270392], [4.233572, 4.194191, 18.291048], [6.918017, 1.411369, 18.291048], [1.409237, 1.342367, 18.270392], [1.397006, 4.19571, 18.358505], [8.361654, -2.768938, 0.004041], [8.385938, -0.020407, -0.002184], [8.342823, 2.791556, 0.008745], [2.808766, 2.814004, 0.008745], [2.765652, 5.625967, -0.002184], [1.38603, 1.365571, 1.997708], [9.754584, 1.409851, 1.916523], [9.765558, 4.239988, 1.997708], [4.245233, 4.206314, 1.98321], [6.906357, 1.399247, 1.98321], [2.719066, 2.824153, 3.887323], [2.864585, 5.527959, 3.912062], [8.361654, -2.768938, 4.262042], [8.287005, 0.077602, 3.912062], [8.432523, 2.781408, 3.887323], [3.116736, 6.465491, 14.026063], [8.034853, -0.859931, 14.026063], [7.482415, 3.124457, 14.024642], [9.754584, 1.409851, 14.379096], [3.669175, 2.481103, 14.024642], [7.842928, 1.097424, 12.129149], [1.704947, 2.295726, 12.128223], [9.446641, 3.309834, 12.128223], [3.308662, 4.508137, 12.129149], [8.361654, -2.768938, 12.059978], [9.754584, 1.409851, 10.148161], [3.612291, 2.553165, 10.149011], [3.069977, 6.416746, 10.161158], [8.081612, -0.811185, 10.161158], [7.539298, 3.052396, 10.149011], [3.316471, 4.504017, 8.167164], [5.575795, 2.80278, 8.251543], [7.835118, 1.101544, 8.167164], [1.683411, 2.297681, 8.183556], [9.468177, 3.307879, 8.183556], [8.02146, -0.858832, 6.281134], [7.463568, 3.125717, 6.253517], [9.754584, 1.409851, 5.90541], [3.688021, 2.479844, 6.253517], [3.130129, 6.464392, 6.281134], [2.856136, 0.020607, 16.383242], [8.295453, 5.584952, 16.383242], [5.590316, -0.035654, 16.385981], [8.361654, -2.768938, 16.025039], [5.561274, 5.641214, 16.385981], [4.184384, 1.460558, 18.291048], [7.036208, -1.363777, 18.270392], [4.115381, 6.969337, 18.270392], [6.967206, 4.145003, 18.291048], [4.182865, -1.376009, 18.358505], [5.575795, 2.80278, 0.013949], [5.587019, 5.56981, 0.008745], [2.752608, -0.007363, -0.002184], [8.398982, 5.612923, -0.002184], [5.564572, 0.035752, 0.008745], [6.979328, 4.133343, 1.98321], [4.182865, -1.376009, 1.916523], [4.172261, 1.472218, 1.98321], [7.013004, -1.386984, 1.997708], [4.138586, 6.992544, 1.997708], [8.300973, 5.513989, 3.912062], [5.554422, -0.053948, 3.887323], [5.575795, 2.80278, 4.138448], [5.597167, 5.659509, 3.887323], [2.850616, 0.09157, 3.912062], [5.897472, 0.89616, 14.024642], [5.254118, 4.709401, 14.024642], [1.913084, 0.343723, 14.026063], [4.182865, -1.376009, 14.379096], [9.238505, 5.261839, 14.026063], [5.06874, 6.673627, 12.128223], [7.281151, 5.069913, 12.129149], [3.870438, 0.535648, 12.129149], [6.082849, -1.068067, 12.128223], [5.575795, 2.80278, 12.048521], [4.182865, -1.376009, 10.148161], [9.189761, 5.308597, 10.161158], [5.82541, 0.839276, 10.149011], [5.326179, 4.766284, 10.149011], [1.961829, 0.296964, 10.161158], [6.080894, -1.089603, 8.183556], [8.361654, -2.768938, 8.252154], [5.070695, 6.695163, 8.183556], [7.277032, 5.062104, 8.167164], [3.874558, 0.543458, 8.167164], [5.252858, 4.690555, 6.253517], [1.914183, 0.357116, 6.281134], [4.182865, -1.376009, 5.90541], [9.237407, 5.248446, 6.281134], [5.898731, 0.915007, 6.253517]]}, "relaxed_by_dft_angstrom": {"symbols": ["Pt", "Pt", "Pt", "Pt", "Pt", "Pt", "Pt", "Pt", "Pt", "Pt", "Pt", "Pt", "Pt", "Pt", "Pt", "Pt", "Pt", "Pt", "Pt", "Pt", "Pt", "Pt", "Pt", "Pt", "Pt", "Pt", "Pt", "Pt", "Pt", "Pt", "Pt", "Pt", "Pt", "Pt", "Pt", "Pt", "Pt", "Pt", "Pt", "Pt", "Pt", "Pt", "Pt", "Pt", "Pt", "Pt", "Pt", "Pt", "Pt", "Pt", "Pt", "Pt", "Pt", "Pt", "Pt", "Pt", "Pt", "Pt", "Pt", "Pt", "Pt", "Pt", "Pt", "Pt", "Pt", "Pt", "Pt", "Pt", "Pt", "Pt", "Pt", "Pt", "Zr", "Pt", "Pt", "Pt", "Pt", "Pt", "Pt", "Pt", "Pt", "Pt", "Pt", "Pt", "Pt", "Pt", "Pt", "Pt", "Pt", "Pt", "Pt", "Pt", "Pt", "Pt", "Pt", "Pt", "Pt", "Pt", "Pt", "Pt"], "cell": [[8.357578, -2.785859, 0.0], [2.785859, 8.357578, 0.0], [0.0, 0.0, 20.254744]], "positions": [[8.416933, 2.815423, 16.38545], [2.734657, 2.790137, 16.38545], [2.793405, 5.525162, 16.38297], [5.575795, 2.80278, 16.046039], [8.358185, 0.080399, 16.38297], [9.747211, 4.256865, 18.270772], [4.231863, 4.193011, 18.288111], [6.919726, 1.412549, 18.288111], [1.404378, 1.348696, 18.270772], [1.397006, 4.19571, 18.358318], [8.361654, -2.768938, -0.001427], [8.379955, -0.017853, -0.003005], [8.34268, 2.79275, 0.009332], [2.808909, 2.812811, 0.009332], [2.771634, 5.623413, -0.003005], [1.381905, 1.36462, 1.997575], [9.754584, 1.409851, 1.91502], [9.769685, 4.24094, 1.997575], [4.237148, 4.206281, 1.982287], [6.914441, 1.399279, 1.982287], [2.733675, 2.822328, 3.884714], [2.847698, 5.536102, 3.909924], [8.361654, -2.768938, 4.269463], [8.303891, 0.069458, 3.909924], [8.417914, 2.783233, 3.884714], [3.121826, 6.464217, 14.027021], [8.029764, -0.858656, 14.027021], [7.482846, 3.116786, 14.026814], [9.754584, 1.409851, 14.372049], [3.668743, 2.488774, 14.026814], [7.837561, 1.100188, 12.128933], [1.700425, 2.297662, 12.130609], [9.451164, 3.307899, 12.130609], [3.314028, 4.505372, 12.128933], [8.361654, -2.768938, 12.064406], [9.754584, 1.409851, 10.151512], [3.613969, 2.553673, 10.146251], [3.073612, 6.415538, 10.165744], [8.077977, -0.809977, 10.165744], [7.537621, 3.051888, 10.146251], [3.312709, 4.502771, 8.163438], [5.575795, 2.80278, 8.245539], [7.83888, 1.10279, 8.163438], [1.68113, 2.293336, 8.190871], [9.470459, 3.312224, 8.190871], [8.024396, -0.857805, 6.280611], [7.465893, 3.119127, 6.260032], [9.754584, 1.409851, 5.899294], [3.685696, 2.486434, 6.260032], [3.127193, 6.463365, 6.280611], [2.853413, 0.02039, 16.38297], [8.298176, 5.58517, 16.38297], [5.588438, -0.038358, 16.38545], [8.361654, -2.768938, 16.029183], [5.563152, 5.643918, 16.38545], [4.185564, 1.458849, 18.288111], [7.029879, -1.368636, 18.270772], [4.12171, 6.974197, 18.270772], [6.966026, 4.146712, 18.288111], [4.182865, -1.376009, 18.358318], [5.575795, 2.80278, 0.00738], [5.585825, 5.569666, 0.009332], [2.755162, -0.00138, -0.003005], [8.396428, 5.60694, -0.003005], [5.565764, 0.035894, 0.009332], [6.979296, 4.141427, 1.982287], [4.182865, -1.376009, 1.91502], [4.172294, 1.464134, 1.982287], [7.013955, -1.39111, 1.997575], [4.137635, 6.99667, 1.997575], [8.309117, 5.530877, 3.909924], [5.556247, -0.039339, 3.884714], [5.575795, 2.80278, 4.123903], [5.595342, 5.6449, 3.884714], [2.842473, 0.074684, 3.909924], [5.889801, 0.895729, 14.026814], [5.261789, 4.709832, 14.026814], [1.914358, 0.348811, 14.027021], [4.182865, -1.376009, 14.372049], [9.237231, 5.256749, 14.027021], [5.070676, 6.67815, 12.130609], [7.278386, 5.064547, 12.128933], [3.873203, 0.541014, 12.128933], [6.080913, -1.072589, 12.130609], [5.575795, 2.80278, 12.048583], [4.182865, -1.376009, 10.151512], [9.188552, 5.304963, 10.165744], [5.824902, 0.840954, 10.146251], [5.326687, 4.764606, 10.146251], [1.963037, 0.300598, 10.165744], [6.085239, -1.091884, 8.190871], [8.361654, -2.768938, 8.255269], [5.066351, 6.697445, 8.190871], [7.275785, 5.065866, 8.163438], [3.875804, 0.539695, 8.163438], [5.259448, 4.692879, 6.260032], [1.91521, 0.354179, 6.280611], [4.182865, -1.376009, 5.899294], [9.23638, 5.251382, 6.280611], [5.892141, 0.912682, 6.260032]]}}], "run_times": ["r²SCAN equation of state in the DFT code (1 atoms): 10 s on 16 vCPUs (Intel Xeon).", "search for sites, and for vibrations that aren't used here, with the learned potential PET-OMat, 4 runs (88 to 108 atoms): 85 to 290 s each on 16 vCPUs (AMD EPYC, Intel Xeon).", "r²SCAN relaxation, 13 runs (88 to 108 atoms): 51 to 925 s each on 16 vCPUs (AMD EPYC, Intel Xeon).", "search for the boundary's structure with the learned potential PET-OMat, 3 runs (88 to 100 atoms): 73 to 100 s each on 16 vCPUs (AMD EPYC).", "r²SCAN relaxation (100 atoms): 248 s on 60 vCPUs (AMD EPYC).", "relaxation and vibrations of 4 cells of 88 to 108 atoms with the learned potential PET-OMat, with its neighbour cutoff found by metatrain's solver: 253 s on 16 vCPUs (AMD EPYC).", "relaxation and vibrations of 10 cells of 88 to 108 atoms with the learned potential PET-OMat, with its neighbour cutoff found by metatrain's solver: 639 s on 16 vCPUs (AMD EPYC).", "vibrations with the learned potential PET-OMat, with its neighbour cutoff found by metatrain's solver (108 atoms): 115 s on 16 vCPUs (AMD EPYC)."]}